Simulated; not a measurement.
{"series": "XPS shifts: added H atoms in amorphous In–Ga–Zn oxide (In:Ga:Zn = 2:1:2)", "what_changes": "the site", "about": "These values are gathered from the members' own records, and the series may have further members that aren't given here. A pair of members is compared in the methods that have both. The methods disagree on it if two put it in opposite orders, each by more than any stated margin, and it's otherwise too close to tell if one is within that margin. Signs are counted likewise. A percentage is null where the mean size is within the margin. Agreement between methods doesn't show that they're right.", "quantities": [{"quantity": "the change from the perfect film in the mean initial-state shift of the O within 4 Å of the defect at charge −1, in eV", "methods_and_checks": ["Plane-wave PAW DFT in VASP 6.6.1, with the potentials In_d, Ga_d_GW, Zn, O and H, at 450 eV, in a periodic amorphous cell of about 72 metal atoms, made self-consistent at the one k-point (¼, ¼, ¼). Each run begins with a rough one in PBEsol, which in a charged cell gives a BRMIX warning, as it starts from neutral atoms. Every run is a single point at a structure that r²SCAN relaxed in our DFT code, in a cell that a learned potential had quenched. A defect's structure is a minimum from a search about one site. It needn't be the lowest there, nor its charge the stable one. The cell has one defect for about 100 O, and a uniform background cancels any charge. Its O are matched to the perfect film's by the least movement, which also names any vacant site, and a distance from the defect is from the nearest of that site and its H. r²SCAN and LAK are meta-GGAs, and HSE06 is a screened hybrid. A shift is a core electron's binding energy, as XPS sees it, less its element's mean in the perfect cell. An initial-state shift has no hole, and is that of the depth of r²SCAN's 1s level, for the metals too. A shift with the hole comes from the cost in total energy of taking an electron from one atom's O 1s, In 3d, Ga 2p or Zn 2p shell and out of the cell, while the valence electrons relax, without spin, and the atoms and the other core electrons are held. That cost less the 1s level's depth is set against its mean over eight O, or two atoms of that metal, drawn at random from the perfect cell, and the difference is added to the initial-state shift. A defect's cell is aligned with the perfect one on the levels of the half of the atoms that lie furthest from the defect. The atoms described are any hydroxyl's O, the nearest metal to any H on metal and, where electrons are trapped, the nearby metal or pair of metals whose spheres gain most s electrons in r²SCAN. Beside an H, those must also match the metals that hold the electrons in our DFT code. If that leaves no O or no metal, the most changed one is added, which is that within 4 Å whose 1s level the defect moves most, up or down. In, Ga and Zn count as bonded to O within 2.65, 2.35 and 2.5 Å, and to H within 2.45, 2.2 and 2.25, and H to O within 1.3. An initial-state shift can have the wrong sign beside a defect: in our first 450 or so defects, r²SCAN's hole added 0.4 to 1.0 eV at a hydroxyl, and took 0.3 to 1.0 eV from a metal with trapped electrons, 0.2 ± 0.1 from a hydride's metal and 0.1 ± 0.2 from an O beside a vacancy. Beside a charged defect that was alone, with no free carriers, the shifts would be roughly 0.2 eV higher for each positive charge and lower for each negative one, which can be 100% of them, and that isn't added. The few drawn atoms leave the zero of the shifts with a hole unsure by about 0.04 eV, or 8% of a shift of 0.5 eV. In five defects' cells, a cutoff of 600 eV or four k-points moved r²SCAN's shifts by at most 0.01 eV, or 2% of their mean size. Between gases, such shifts were within about 5% of those of PySCF with all electrons, though each metal had only two or three gases. No larger cell was tried, and no second code has repeated a film. Against hydroxyls' measured O 1s shifts in eight crystalline hydroxides and oxyhydroxides, r²SCAN's were 14% (0.16 eV) off on average, mostly too small, which passes our bar of 25%. LAK's and HSE06's were 12% off. In amorphous InGaZnO₄, ZnGa₂O₄ and ZnAl₂O₄, seven separations of O 1s from a metal's line, less the same in that metal's own oxide, were 92% (0.23 eV) off in r²SCAN, which misses that bar, though the sources themselves scatter by 0.1 to 0.3 eV. The shifts of metal–metal bonds in GaSe and InSe had the right sign and were 33% too small, but are too few for a test. No shift at a vacancy or a hydride was checked."], "members": [{"member": "cell 1, site 73", "note": "Its form is of a sort that usually isn't the lowest at this charge.", "r²SCAN": -0.21}, {"member": "cell 1, site 77", "note": "Its form is of a sort that usually isn't the lowest at this charge.", "r²SCAN": -0.01}, {"member": "cell 1, site 81", "note": "Its form is of a sort that usually isn't the lowest at this charge.", "r²SCAN": -0.14}, {"member": "cell 1, site 93", "note": "Its form leaves a lasting rearrangement of the film. Its form is of a sort that usually isn't the lowest at this charge.", "r²SCAN": -0.16}, {"member": "cell 2, site 106", "note": "Its form is of a sort that usually isn't the lowest at this charge.", "r²SCAN": -0.1}, {"member": "cell 2, site 87", "note": "Its form leaves a lasting rearrangement of the film. Its form is of a sort that usually isn't the lowest at this charge.", "r²SCAN": 0.0}, {"member": "cell 2, site 93", "note": "Its form leaves a lasting rearrangement of the film. Its form is of a sort that usually isn't the lowest at this charge.", "r²SCAN": 0.06}, {"member": "cell 2, site 97", "note": "Its form is of a sort that usually isn't the lowest at this charge.", "r²SCAN": -0.21}, {"member": "cell 3, site 115", "note": "Its form is of a sort that usually isn't the lowest at this charge. Its form relaxes to another structure in HSE06.", "r²SCAN": -0.03}, {"member": "cell 3, site 116", "note": "Its form is of a sort that usually isn't the lowest at this charge."}, {"member": "cell 3, site 140", "note": "Its form leaves a lasting rearrangement of the film. Its form is of a sort that usually isn't the lowest at this charge.", "r²SCAN": -0.17}, {"member": "cell 3, site 75", "note": "Its form is of a sort that usually isn't the lowest at this charge.", "r²SCAN": -0.05}, {"member": "cell 4, site 117", "note": "Its form leaves a lasting rearrangement of the film. Its form is of a sort that usually isn't the lowest at this charge.", "r²SCAN": -0.1}, {"member": "cell 4, site 146", "note": "Its form is of a sort that usually isn't the lowest at this charge.", "r²SCAN": 0.04}, {"member": "cell 4, site 157", "note": "Its form is of a sort that usually isn't the lowest at this charge."}, {"member": "cell 4, site 93", "note": "Its form is of a sort that usually isn't the lowest at this charge.", "r²SCAN": -0.04}, {"member": "cell 5, site 114", "note": "Its form leaves a lasting rearrangement of the film. Its form is of a sort that usually isn't the lowest at this charge.", "r²SCAN": 0.04}, {"member": "cell 5, site 126", "note": "Its form leaves a lasting rearrangement of the film. Its form is of a sort that usually isn't the lowest at this charge.", "r²SCAN": -0.05}, {"member": "cell 5, site 157", "note": "Its form is of a sort that usually isn't the lowest at this charge.", "r²SCAN": -0.21}, {"member": "cell 5, site 159", "note": "Its form is of a sort that usually isn't the lowest at this charge.", "r²SCAN": 0.02}, {"member": "cell 6, site 117", "note": "Its form is of a sort that usually isn't the lowest at this charge."}, {"member": "cell 6, site 137", "note": "Its form is of a sort that usually isn't the lowest at this charge.", "r²SCAN": -0.2}, {"member": "cell 6, site 78", "note": "Its form is of a sort that usually isn't the lowest at this charge.", "r²SCAN": -0.2}, {"member": "cell 6, site 87", "note": "Its form is of a sort that usually isn't the lowest at this charge.", "r²SCAN": -0.04}, {"member": "cell 7, site 105", "note": "Its form leaves a lasting rearrangement of the film. Its form is of a sort that usually isn't the lowest at this charge.", "r²SCAN": 0.0}, {"member": "cell 7, site 113", "note": "Its form is of a sort that usually isn't the lowest at this charge.", "r²SCAN": -0.22}, {"member": "cell 7, site 159", "note": "Its form is of a sort that usually isn't the lowest at this charge.", "r²SCAN": -0.03}, {"member": "cell 7, site 71", "note": "Its form is of a sort that usually isn't the lowest at this charge.", "r²SCAN": -0.12}]}, {"quantity": "the change from the perfect film in the number of the cell's O with an initial-state shift of over +0.8 eV at charge −1", "methods_and_checks": ["Plane-wave PAW DFT in VASP 6.6.1, with the potentials In_d, Ga_d_GW, Zn, O and H, at 450 eV, in a periodic amorphous cell of about 72 metal atoms, made self-consistent at the one k-point (¼, ¼, ¼). Each run begins with a rough one in PBEsol, which in a charged cell gives a BRMIX warning, as it starts from neutral atoms. Every run is a single point at a structure that r²SCAN relaxed in our DFT code, in a cell that a learned potential had quenched. A defect's structure is a minimum from a search about one site. It needn't be the lowest there, nor its charge the stable one. The cell has one defect for about 100 O, and a uniform background cancels any charge. Its O are matched to the perfect film's by the least movement, which also names any vacant site, and a distance from the defect is from the nearest of that site and its H. r²SCAN and LAK are meta-GGAs, and HSE06 is a screened hybrid. A shift is a core electron's binding energy, as XPS sees it, less its element's mean in the perfect cell. An initial-state shift has no hole, and is that of the depth of r²SCAN's 1s level, for the metals too. A shift with the hole comes from the cost in total energy of taking an electron from one atom's O 1s, In 3d, Ga 2p or Zn 2p shell and out of the cell, while the valence electrons relax, without spin, and the atoms and the other core electrons are held. That cost less the 1s level's depth is set against its mean over eight O, or two atoms of that metal, drawn at random from the perfect cell, and the difference is added to the initial-state shift. A defect's cell is aligned with the perfect one on the levels of the half of the atoms that lie furthest from the defect. The atoms described are any hydroxyl's O, the nearest metal to any H on metal and, where electrons are trapped, the nearby metal or pair of metals whose spheres gain most s electrons in r²SCAN. Beside an H, those must also match the metals that hold the electrons in our DFT code. If that leaves no O or no metal, the most changed one is added, which is that within 4 Å whose 1s level the defect moves most, up or down. In, Ga and Zn count as bonded to O within 2.65, 2.35 and 2.5 Å, and to H within 2.45, 2.2 and 2.25, and H to O within 1.3. An initial-state shift can have the wrong sign beside a defect: in our first 450 or so defects, r²SCAN's hole added 0.4 to 1.0 eV at a hydroxyl, and took 0.3 to 1.0 eV from a metal with trapped electrons, 0.2 ± 0.1 from a hydride's metal and 0.1 ± 0.2 from an O beside a vacancy. Beside a charged defect that was alone, with no free carriers, the shifts would be roughly 0.2 eV higher for each positive charge and lower for each negative one, which can be 100% of them, and that isn't added. The few drawn atoms leave the zero of the shifts with a hole unsure by about 0.04 eV, or 8% of a shift of 0.5 eV. In five defects' cells, a cutoff of 600 eV or four k-points moved r²SCAN's shifts by at most 0.01 eV, or 2% of their mean size. Between gases, such shifts were within about 5% of those of PySCF with all electrons, though each metal had only two or three gases. No larger cell was tried, and no second code has repeated a film. Against hydroxyls' measured O 1s shifts in eight crystalline hydroxides and oxyhydroxides, r²SCAN's were 14% (0.16 eV) off on average, mostly too small, which passes our bar of 25%. LAK's and HSE06's were 12% off. In amorphous InGaZnO₄, ZnGa₂O₄ and ZnAl₂O₄, seven separations of O 1s from a metal's line, less the same in that metal's own oxide, were 92% (0.23 eV) off in r²SCAN, which misses that bar, though the sources themselves scatter by 0.1 to 0.3 eV. The shifts of metal–metal bonds in GaSe and InSe had the right sign and were 33% too small, but are too few for a test. No shift at a vacancy or a hydride was checked."], "members": [{"member": "cell 1, site 73", "note": "Its form is of a sort that usually isn't the lowest at this charge.", "r²SCAN": 0.0}, {"member": "cell 1, site 77", "note": "Its form is of a sort that usually isn't the lowest at this charge.", "r²SCAN": 0.0}, {"member": "cell 1, site 81", "note": "Its form is of a sort that usually isn't the lowest at this charge.", "r²SCAN": 0.0}, {"member": "cell 1, site 93", "note": "Its form leaves a lasting rearrangement of the film. Its form is of a sort that usually isn't the lowest at this charge.", "r²SCAN": 0.0}, {"member": "cell 2, site 106", "note": "Its form is of a sort that usually isn't the lowest at this charge.", "r²SCAN": 0.0}, {"member": "cell 2, site 87", "note": "Its form leaves a lasting rearrangement of the film. Its form is of a sort that usually isn't the lowest at this charge.", "r²SCAN": -1.0}, {"member": "cell 2, site 93", "note": "Its form leaves a lasting rearrangement of the film. Its form is of a sort that usually isn't the lowest at this charge.", "r²SCAN": 0.0}, {"member": "cell 2, site 97", "note": "Its form is of a sort that usually isn't the lowest at this charge.", "r²SCAN": 0.0}, {"member": "cell 3, site 115", "note": "Its form is of a sort that usually isn't the lowest at this charge. Its form relaxes to another structure in HSE06.", "r²SCAN": 0.0}, {"member": "cell 3, site 116", "note": "Its form is of a sort that usually isn't the lowest at this charge.", "r²SCAN": 0.0}, {"member": "cell 3, site 140", "note": "Its form leaves a lasting rearrangement of the film. Its form is of a sort that usually isn't the lowest at this charge.", "r²SCAN": 0.0}, {"member": "cell 3, site 75", "note": "Its form is of a sort that usually isn't the lowest at this charge.", "r²SCAN": 0.0}, {"member": "cell 4, site 117", "note": "Its form leaves a lasting rearrangement of the film. Its form is of a sort that usually isn't the lowest at this charge.", "r²SCAN": 0.0}, {"member": "cell 4, site 146", "note": "Its form is of a sort that usually isn't the lowest at this charge.", "r²SCAN": -2.0}, {"member": "cell 4, site 157", "note": "Its form is of a sort that usually isn't the lowest at this charge.", "r²SCAN": -2.0}, {"member": "cell 4, site 93", "note": "Its form is of a sort that usually isn't the lowest at this charge.", "r²SCAN": -1.0}, {"member": "cell 5, site 114", "note": "Its form leaves a lasting rearrangement of the film. Its form is of a sort that usually isn't the lowest at this charge.", "r²SCAN": 1.0}, {"member": "cell 5, site 126", "note": "Its form leaves a lasting rearrangement of the film. Its form is of a sort that usually isn't the lowest at this charge.", "r²SCAN": -3.0}, {"member": "cell 5, site 157", "note": "Its form is of a sort that usually isn't the lowest at this charge.", "r²SCAN": -2.0}, {"member": "cell 5, site 159", "note": "Its form is of a sort that usually isn't the lowest at this charge.", "r²SCAN": -3.0}, {"member": "cell 6, site 117", "note": "Its form is of a sort that usually isn't the lowest at this charge.", "r²SCAN": 0.0}, {"member": "cell 6, site 137", "note": "Its form is of a sort that usually isn't the lowest at this charge.", "r²SCAN": 0.0}, {"member": "cell 6, site 78", "note": "Its form is of a sort that usually isn't the lowest at this charge.", "r²SCAN": 0.0}, {"member": "cell 6, site 87", "note": "Its form is of a sort that usually isn't the lowest at this charge.", "r²SCAN": 0.0}, {"member": "cell 7, site 105", "note": "Its form leaves a lasting rearrangement of the film. Its form is of a sort that usually isn't the lowest at this charge.", "r²SCAN": 1.0}, {"member": "cell 7, site 113", "note": "Its form is of a sort that usually isn't the lowest at this charge.", "r²SCAN": -1.0}, {"member": "cell 7, site 159", "note": "Its form is of a sort that usually isn't the lowest at this charge.", "r²SCAN": 1.0}, {"member": "cell 7, site 71", "note": "Its form is of a sort that usually isn't the lowest at this charge.", "r²SCAN": -1.0}]}, {"quantity": "the change from the perfect film in the mean initial-state shift of the O other than a hydroxyl's within 4 Å of the defect at charge −1 (with two electrons trapped on metals), in eV", "methods_and_checks": ["Plane-wave PAW DFT in VASP 6.6.1, with the potentials In_d, Ga_d_GW, Zn, O and H, at 450 eV, in a periodic amorphous cell of about 72 metal atoms, made self-consistent at the one k-point (¼, ¼, ¼). Each run begins with a rough one in PBEsol, which in a charged cell gives a BRMIX warning, as it starts from neutral atoms. Every run is a single point at a structure that r²SCAN relaxed in our DFT code, in a cell that a learned potential had quenched. A defect's structure is a minimum from a search about one site. It needn't be the lowest there, nor its charge the stable one. The cell has one defect for about 100 O, and a uniform background cancels any charge. Its O are matched to the perfect film's by the least movement, which also names any vacant site, and a distance from the defect is from the nearest of that site and its H. r²SCAN and LAK are meta-GGAs, and HSE06 is a screened hybrid. A shift is a core electron's binding energy, as XPS sees it, less its element's mean in the perfect cell. An initial-state shift has no hole, and is that of the depth of r²SCAN's 1s level, for the metals too. A shift with the hole comes from the cost in total energy of taking an electron from one atom's O 1s, In 3d, Ga 2p or Zn 2p shell and out of the cell, while the valence electrons relax, without spin, and the atoms and the other core electrons are held. That cost less the 1s level's depth is set against its mean over eight O, or two atoms of that metal, drawn at random from the perfect cell, and the difference is added to the initial-state shift. A defect's cell is aligned with the perfect one on the levels of the half of the atoms that lie furthest from the defect. The atoms described are any hydroxyl's O, the nearest metal to any H on metal and, where electrons are trapped, the nearby metal or pair of metals whose spheres gain most s electrons in r²SCAN. Beside an H, those must also match the metals that hold the electrons in our DFT code. If that leaves no O or no metal, the most changed one is added, which is that within 4 Å whose 1s level the defect moves most, up or down. In, Ga and Zn count as bonded to O within 2.65, 2.35 and 2.5 Å, and to H within 2.45, 2.2 and 2.25, and H to O within 1.3. An initial-state shift can have the wrong sign beside a defect: in our first 450 or so defects, r²SCAN's hole added 0.4 to 1.0 eV at a hydroxyl, and took 0.3 to 1.0 eV from a metal with trapped electrons, 0.2 ± 0.1 from a hydride's metal and 0.1 ± 0.2 from an O beside a vacancy. Beside a charged defect that was alone, with no free carriers, the shifts would be roughly 0.2 eV higher for each positive charge and lower for each negative one, which can be 100% of them, and that isn't added. The few drawn atoms leave the zero of the shifts with a hole unsure by about 0.04 eV, or 8% of a shift of 0.5 eV. In five defects' cells, a cutoff of 600 eV or four k-points moved r²SCAN's shifts by at most 0.01 eV, or 2% of their mean size. Between gases, such shifts were within about 5% of those of PySCF with all electrons, though each metal had only two or three gases. No larger cell was tried, and no second code has repeated a film. Against hydroxyls' measured O 1s shifts in eight crystalline hydroxides and oxyhydroxides, r²SCAN's were 14% (0.16 eV) off on average, mostly too small, which passes our bar of 25%. LAK's and HSE06's were 12% off. In amorphous InGaZnO₄, ZnGa₂O₄ and ZnAl₂O₄, seven separations of O 1s from a metal's line, less the same in that metal's own oxide, were 92% (0.23 eV) off in r²SCAN, which misses that bar, though the sources themselves scatter by 0.1 to 0.3 eV. The shifts of metal–metal bonds in GaSe and InSe had the right sign and were 33% too small, but are too few for a test. No shift at a vacancy or a hydride was checked."], "members": [{"member": "cell 1, site 73", "note": "Its form is shallow in r²SCAN, and may ionise in a larger cell. Its form leaves a lasting rearrangement of the film. Its form is of a sort that in HSE06 is almost never as stable as charge +1, except in Ga-rich films with no In.", "r²SCAN": -0.04}, {"member": "cell 1, site 77", "note": "Its form is shallow in r²SCAN, and may ionise in a larger cell. Its form is of a sort that in HSE06 is almost never as stable as charge +1, except in Ga-rich films with no In.", "r²SCAN": -0.02}, {"member": "cell 1, site 81", "note": "Its form is of a sort that in HSE06 is almost never as stable as charge +1, except in Ga-rich films with no In.", "r²SCAN": -0.07}, {"member": "cell 1, site 93", "note": "Its form is shallow in r²SCAN, and may ionise in a larger cell. Its form leaves a lasting rearrangement of the film. Its form is of a sort that in HSE06 is almost never as stable as charge +1, except in Ga-rich films with no In.", "r²SCAN": -0.05}, {"member": "cell 2, site 106", "note": "Its form is shallow in r²SCAN, and may ionise in a larger cell. Its form leaves a lasting rearrangement of the film. Its form is of a sort that in HSE06 is almost never as stable as charge +1, except in Ga-rich films with no In.", "r²SCAN": -0.05}, {"member": "cell 2, site 87", "note": "Its form leaves a lasting rearrangement of the film. Its form is of a sort that in HSE06 is almost never as stable as charge +1, except in Ga-rich films with no In.", "r²SCAN": 0.24}, {"member": "cell 2, site 93", "note": "Its form is of a sort that in HSE06 is almost never as stable as charge +1, except in Ga-rich films with no In.", "r²SCAN": -0.17}, {"member": "cell 2, site 97", "note": "Its form is shallow in r²SCAN, and may ionise in a larger cell. Its form is of a sort that in HSE06 is almost never as stable as charge +1, except in Ga-rich films with no In.", "r²SCAN": -0.01}, {"member": "cell 3, site 115", "note": "Its form is shallow in r²SCAN, and may ionise in a larger cell. Its form leaves a lasting rearrangement of the film. Its form lies over another that a wider search found at its site. Its form is of a sort that in HSE06 is almost never as stable as charge +1, except in Ga-rich films with no In.", "r²SCAN": -0.03}, {"member": "cell 3, site 115, from a search of the whole cell", "note": "Its form is shallow in r²SCAN, and may ionise in a larger cell. Its form is of a sort that in HSE06 is almost never as stable as charge +1, except in Ga-rich films with no In."}, {"member": "cell 3, site 116", "note": "Its form leaves a lasting rearrangement of the film. Its form is of a sort that in HSE06 is almost never as stable as charge +1, except in Ga-rich films with no In.", "r²SCAN": -0.08}, {"member": "cell 3, site 140", "note": "Its form leaves a lasting rearrangement of the film. Its form is of a sort that in HSE06 is almost never as stable as charge +1, except in Ga-rich films with no In."}, {"member": "cell 3, site 75", "note": "Its form is shallow in r²SCAN, and may ionise in a larger cell. Its form is of a sort that in HSE06 is almost never as stable as charge +1, except in Ga-rich films with no In.", "r²SCAN": 0.02}, {"member": "cell 4, site 117", "note": "Its form is shallow in r²SCAN, and may ionise in a larger cell. Its form leaves a lasting rearrangement of the film. Its form is of a sort that in HSE06 is almost never as stable as charge +1, except in Ga-rich films with no In.", "r²SCAN": -0.09}, {"member": "cell 4, site 146", "note": "Its form is shallow in r²SCAN, and may ionise in a larger cell. Its form leaves a lasting rearrangement of the film. Its form is of a sort that in HSE06 is almost never as stable as charge +1, except in Ga-rich films with no In.", "r²SCAN": -0.06}, {"member": "cell 4, site 157", "note": "Its form is shallow in r²SCAN, and may ionise in a larger cell. Its form leaves a lasting rearrangement of the film. Its form is of a sort that in HSE06 is almost never as stable as charge +1, except in Ga-rich films with no In. Its form relaxes to another structure in HSE06.", "r²SCAN": 0.03}, {"member": "cell 4, site 93", "note": "Its form leaves a lasting rearrangement of the film. Its form is of a sort that in HSE06 is almost never as stable as charge +1, except in Ga-rich films with no In.", "r²SCAN": -0.1}, {"note": "Its form leaves a lasting rearrangement of the film. Its form is of a sort that in HSE06 is almost never as stable as charge +1, except in Ga-rich films with no In.", "r²SCAN": -0.1}, {"member": "cell 5, site 126", "note": "Its form is shallow in r²SCAN, and may ionise in a larger cell. Its form is of a sort that in HSE06 is almost never as stable as charge +1, except in Ga-rich films with no In.", "r²SCAN": -0.08}, {"member": "cell 5, site 157", "note": "Its form is shallow in r²SCAN, and may ionise in a larger cell. Its form leaves a lasting rearrangement of the film. Its form lies over another that a wider search found at its site. Its form is of a sort that in HSE06 is almost never as stable as charge +1, except in Ga-rich films with no In.", "r²SCAN": 0.01}, {"member": "cell 5, site 157, from a search of the whole cell", "note": "Its form is shallow in r²SCAN, and may ionise in a larger cell. Its form leaves a lasting rearrangement of the film. Its form is of a sort that in HSE06 is almost never as stable as charge +1, except in Ga-rich films with no In."}, {"member": "cell 5, site 159", "note": "Its form is shallow in r²SCAN, and may ionise in a larger cell. Its form leaves a lasting rearrangement of the film. Its form lies over another that a wider search found at its site. Its form is of a sort that in HSE06 is almost never as stable as charge +1, except in Ga-rich films with no In.", "r²SCAN": -0.08}, {"member": "cell 6, site 117", "note": "Its form leaves a lasting rearrangement of the film. Its form lies over another that a wider search found at its site. Its form is of a sort that in HSE06 is almost never as stable as charge +1, except in Ga-rich films with no In. Its form relaxes to another structure in HSE06.", "r²SCAN": 0.06}, {"member": "cell 6, site 137", "note": "Its form leaves a lasting rearrangement of the film. Its form is of a sort that in HSE06 is almost never as stable as charge +1, except in Ga-rich films with no In.", "r²SCAN": -0.16}, {"member": "cell 6, site 78", "note": "Its form is of a sort that in HSE06 is almost never as stable as charge +1, except in Ga-rich films with no In.", "r²SCAN": -0.04}, {"member": "cell 6, site 87", "note": "Its form is shallow in r²SCAN, and may ionise in a larger cell. Its form lies over another that a wider search found at its site. Its form is of a sort that in HSE06 is almost never as stable as charge +1, except in Ga-rich films with no In.", "r²SCAN": -0.12}, {"member": "cell 7, site 105", "note": "Its form is shallow in r²SCAN, and may ionise in a larger cell. Its form leaves a lasting rearrangement of the film. Its form lies over another that a wider search found at its site. Its form is of a sort that in HSE06 is almost never as stable as charge +1, except in Ga-rich films with no In.", "r²SCAN": -0.07}, {"member": "cell 7, site 113", "note": "Its form is shallow in r²SCAN, and may ionise in a larger cell. Its form is of a sort that in HSE06 is almost never as stable as charge +1, except in Ga-rich films with no In.", "r²SCAN": -0.1}, {"member": "cell 7, site 159", "note": "Its form leaves a lasting rearrangement of the film. Its form is of a sort that in HSE06 is almost never as stable as charge +1, except in Ga-rich films with no In.", "r²SCAN": -0.13}, {"member": "cell 7, site 71", "note": "Its form is shallow in r²SCAN, and may ionise in a larger cell. Its form is of a sort that in HSE06 is almost never as stable as charge +1, except in Ga-rich films with no In.", "r²SCAN": -0.16}]}, {"quantity": "the change from the perfect film in the number of the cell's O other than a hydroxyl's with an initial-state shift of over +0.8 eV at charge −1 (with two electrons trapped on metals)", "methods_and_checks": ["Plane-wave PAW DFT in VASP 6.6.1, with the potentials In_d, Ga_d_GW, Zn, O and H, at 450 eV, in a periodic amorphous cell of about 72 metal atoms, made self-consistent at the one k-point (¼, ¼, ¼). Each run begins with a rough one in PBEsol, which in a charged cell gives a BRMIX warning, as it starts from neutral atoms. Every run is a single point at a structure that r²SCAN relaxed in our DFT code, in a cell that a learned potential had quenched. A defect's structure is a minimum from a search about one site. It needn't be the lowest there, nor its charge the stable one. The cell has one defect for about 100 O, and a uniform background cancels any charge. Its O are matched to the perfect film's by the least movement, which also names any vacant site, and a distance from the defect is from the nearest of that site and its H. r²SCAN and LAK are meta-GGAs, and HSE06 is a screened hybrid. A shift is a core electron's binding energy, as XPS sees it, less its element's mean in the perfect cell. An initial-state shift has no hole, and is that of the depth of r²SCAN's 1s level, for the metals too. A shift with the hole comes from the cost in total energy of taking an electron from one atom's O 1s, In 3d, Ga 2p or Zn 2p shell and out of the cell, while the valence electrons relax, without spin, and the atoms and the other core electrons are held. That cost less the 1s level's depth is set against its mean over eight O, or two atoms of that metal, drawn at random from the perfect cell, and the difference is added to the initial-state shift. A defect's cell is aligned with the perfect one on the levels of the half of the atoms that lie furthest from the defect. The atoms described are any hydroxyl's O, the nearest metal to any H on metal and, where electrons are trapped, the nearby metal or pair of metals whose spheres gain most s electrons in r²SCAN. Beside an H, those must also match the metals that hold the electrons in our DFT code. If that leaves no O or no metal, the most changed one is added, which is that within 4 Å whose 1s level the defect moves most, up or down. In, Ga and Zn count as bonded to O within 2.65, 2.35 and 2.5 Å, and to H within 2.45, 2.2 and 2.25, and H to O within 1.3. An initial-state shift can have the wrong sign beside a defect: in our first 450 or so defects, r²SCAN's hole added 0.4 to 1.0 eV at a hydroxyl, and took 0.3 to 1.0 eV from a metal with trapped electrons, 0.2 ± 0.1 from a hydride's metal and 0.1 ± 0.2 from an O beside a vacancy. Beside a charged defect that was alone, with no free carriers, the shifts would be roughly 0.2 eV higher for each positive charge and lower for each negative one, which can be 100% of them, and that isn't added. The few drawn atoms leave the zero of the shifts with a hole unsure by about 0.04 eV, or 8% of a shift of 0.5 eV. In five defects' cells, a cutoff of 600 eV or four k-points moved r²SCAN's shifts by at most 0.01 eV, or 2% of their mean size. Between gases, such shifts were within about 5% of those of PySCF with all electrons, though each metal had only two or three gases. No larger cell was tried, and no second code has repeated a film. Against hydroxyls' measured O 1s shifts in eight crystalline hydroxides and oxyhydroxides, r²SCAN's were 14% (0.16 eV) off on average, mostly too small, which passes our bar of 25%. LAK's and HSE06's were 12% off. In amorphous InGaZnO₄, ZnGa₂O₄ and ZnAl₂O₄, seven separations of O 1s from a metal's line, less the same in that metal's own oxide, were 92% (0.23 eV) off in r²SCAN, which misses that bar, though the sources themselves scatter by 0.1 to 0.3 eV. The shifts of metal–metal bonds in GaSe and InSe had the right sign and were 33% too small, but are too few for a test. No shift at a vacancy or a hydride was checked."], "members": [{"member": "cell 1, site 73", "note": "Its form is shallow in r²SCAN, and may ionise in a larger cell. Its form leaves a lasting rearrangement of the film. Its form is of a sort that in HSE06 is almost never as stable as charge +1, except in Ga-rich films with no In.", "r²SCAN": 0.0}, {"member": "cell 1, site 77", "note": "Its form is shallow in r²SCAN, and may ionise in a larger cell. Its form is of a sort that in HSE06 is almost never as stable as charge +1, except in Ga-rich films with no In.", "r²SCAN": 0.0}, {"member": "cell 1, site 81", "note": "Its form is of a sort that in HSE06 is almost never as stable as charge +1, except in Ga-rich films with no In.", "r²SCAN": 0.0}, {"member": "cell 1, site 93", "note": "Its form is shallow in r²SCAN, and may ionise in a larger cell. Its form leaves a lasting rearrangement of the film. Its form is of a sort that in HSE06 is almost never as stable as charge +1, except in Ga-rich films with no In.", "r²SCAN": 1.0}, {"member": "cell 2, site 106", "note": "Its form is shallow in r²SCAN, and may ionise in a larger cell. Its form leaves a lasting rearrangement of the film. Its form is of a sort that in HSE06 is almost never as stable as charge +1, except in Ga-rich films with no In.", "r²SCAN": 0.0}, {"member": "cell 2, site 87", "note": "Its form leaves a lasting rearrangement of the film. Its form is of a sort that in HSE06 is almost never as stable as charge +1, except in Ga-rich films with no In.", "r²SCAN": 3.0}, {"member": "cell 2, site 93", "note": "Its form is of a sort that in HSE06 is almost never as stable as charge +1, except in Ga-rich films with no In.", "r²SCAN": 0.0}, {"member": "cell 2, site 97", "note": "Its form is shallow in r²SCAN, and may ionise in a larger cell. Its form is of a sort that in HSE06 is almost never as stable as charge +1, except in Ga-rich films with no In.", "r²SCAN": 0.0}, {"member": "cell 3, site 115", "note": "Its form is shallow in r²SCAN, and may ionise in a larger cell. Its form leaves a lasting rearrangement of the film. Its form lies over another that a wider search found at its site. Its form is of a sort that in HSE06 is almost never as stable as charge +1, except in Ga-rich films with no In.", "r²SCAN": 0.0}, {"member": "cell 3, site 115, from a search of the whole cell", "note": "Its form is shallow in r²SCAN, and may ionise in a larger cell. Its form is of a sort that in HSE06 is almost never as stable as charge +1, except in Ga-rich films with no In.", "r²SCAN": 0.0}, {"member": "cell 3, site 116", "note": "Its form leaves a lasting rearrangement of the film. Its form is of a sort that in HSE06 is almost never as stable as charge +1, except in Ga-rich films with no In.", "r²SCAN": 0.0}, {"member": "cell 3, site 140", "note": "Its form leaves a lasting rearrangement of the film. Its form is of a sort that in HSE06 is almost never as stable as charge +1, except in Ga-rich films with no In.", "r²SCAN": 0.0}, {"member": "cell 3, site 75", "note": "Its form is shallow in r²SCAN, and may ionise in a larger cell. Its form is of a sort that in HSE06 is almost never as stable as charge +1, except in Ga-rich films with no In.", "r²SCAN": 0.0}, {"member": "cell 4, site 117", "note": "Its form is shallow in r²SCAN, and may ionise in a larger cell. Its form leaves a lasting rearrangement of the film. Its form is of a sort that in HSE06 is almost never as stable as charge +1, except in Ga-rich films with no In.", "r²SCAN": -1.0}, {"member": "cell 4, site 146", "note": "Its form is shallow in r²SCAN, and may ionise in a larger cell. Its form leaves a lasting rearrangement of the film. Its form is of a sort that in HSE06 is almost never as stable as charge +1, except in Ga-rich films with no In.", "r²SCAN": -2.0}, {"member": "cell 4, site 157", "note": "Its form is shallow in r²SCAN, and may ionise in a larger cell. Its form leaves a lasting rearrangement of the film. Its form is of a sort that in HSE06 is almost never as stable as charge +1, except in Ga-rich films with no In. Its form relaxes to another structure in HSE06.", "r²SCAN": -2.0}, {"member": "cell 4, site 93", "note": "Its form leaves a lasting rearrangement of the film. Its form is of a sort that in HSE06 is almost never as stable as charge +1, except in Ga-rich films with no In.", "r²SCAN": -2.0}, {"note": "Its form leaves a lasting rearrangement of the film. Its form is of a sort that in HSE06 is almost never as stable as charge +1, except in Ga-rich films with no In.", "r²SCAN": -3.0}, {"member": "cell 5, site 126", "note": "Its form is shallow in r²SCAN, and may ionise in a larger cell. Its form is of a sort that in HSE06 is almost never as stable as charge +1, except in Ga-rich films with no In.", "r²SCAN": -3.0}, {"member": "cell 5, site 157", "note": "Its form is shallow in r²SCAN, and may ionise in a larger cell. Its form leaves a lasting rearrangement of the film. Its form lies over another that a wider search found at its site. Its form is of a sort that in HSE06 is almost never as stable as charge +1, except in Ga-rich films with no In.", "r²SCAN": -2.0}, {"member": "cell 5, site 157, from a search of the whole cell", "note": "Its form is shallow in r²SCAN, and may ionise in a larger cell. Its form leaves a lasting rearrangement of the film. Its form is of a sort that in HSE06 is almost never as stable as charge +1, except in Ga-rich films with no In.", "r²SCAN": -2.0}, {"member": "cell 5, site 159", "note": "Its form is shallow in r²SCAN, and may ionise in a larger cell. Its form leaves a lasting rearrangement of the film. Its form lies over another that a wider search found at its site. Its form is of a sort that in HSE06 is almost never as stable as charge +1, except in Ga-rich films with no In.", "r²SCAN": -2.0}, {"member": "cell 6, site 117", "note": "Its form leaves a lasting rearrangement of the film. Its form lies over another that a wider search found at its site. Its form is of a sort that in HSE06 is almost never as stable as charge +1, except in Ga-rich films with no In. Its form relaxes to another structure in HSE06.", "r²SCAN": 0.0}, {"member": "cell 6, site 137", "note": "Its form leaves a lasting rearrangement of the film. Its form is of a sort that in HSE06 is almost never as stable as charge +1, except in Ga-rich films with no In.", "r²SCAN": 0.0}, {"member": "cell 6, site 78", "note": "Its form is of a sort that in HSE06 is almost never as stable as charge +1, except in Ga-rich films with no In.", "r²SCAN": 0.0}, {"member": "cell 6, site 87", "note": "Its form is shallow in r²SCAN, and may ionise in a larger cell. Its form lies over another that a wider search found at its site. Its form is of a sort that in HSE06 is almost never as stable as charge +1, except in Ga-rich films with no In.", "r²SCAN": 0.0}, {"member": "cell 7, site 105", "note": "Its form is shallow in r²SCAN, and may ionise in a larger cell. Its form leaves a lasting rearrangement of the film. Its form lies over another that a wider search found at its site. Its form is of a sort that in HSE06 is almost never as stable as charge +1, except in Ga-rich films with no In.", "r²SCAN": 1.0}, {"member": "cell 7, site 113", "note": "Its form is shallow in r²SCAN, and may ionise in a larger cell. Its form is of a sort that in HSE06 is almost never as stable as charge +1, except in Ga-rich films with no In.", "r²SCAN": -1.0}, {"member": "cell 7, site 159", "note": "Its form leaves a lasting rearrangement of the film. Its form is of a sort that in HSE06 is almost never as stable as charge +1, except in Ga-rich films with no In.", "r²SCAN": 0.0}, {"member": "cell 7, site 71", "note": "Its form is shallow in r²SCAN, and may ionise in a larger cell. Its form is of a sort that in HSE06 is almost never as stable as charge +1, except in Ga-rich films with no In.", "r²SCAN": 0.0}]}, {"quantity": "the change from the perfect film in the mean initial-state shift of the O other than a hydroxyl's within 4 Å of the defect at charge +1, in eV", "methods_and_checks": ["Plane-wave PAW DFT in VASP 6.6.1, with the potentials In_d, Ga_d_GW, Zn, O and H, at 450 eV, in a periodic amorphous cell of about 72 metal atoms, made self-consistent at the one k-point (¼, ¼, ¼). Each run begins with a rough one in PBEsol, which in a charged cell gives a BRMIX warning, as it starts from neutral atoms. Every run is a single point at a structure that r²SCAN relaxed in our DFT code, in a cell that a learned potential had quenched. A defect's structure is a minimum from a search about one site. It needn't be the lowest there, nor its charge the stable one. The cell has one defect for about 100 O, and a uniform background cancels any charge. Its O are matched to the perfect film's by the least movement, which also names any vacant site, and a distance from the defect is from the nearest of that site and its H. r²SCAN and LAK are meta-GGAs, and HSE06 is a screened hybrid. A shift is a core electron's binding energy, as XPS sees it, less its element's mean in the perfect cell. An initial-state shift has no hole, and is that of the depth of r²SCAN's 1s level, for the metals too. A shift with the hole comes from the cost in total energy of taking an electron from one atom's O 1s, In 3d, Ga 2p or Zn 2p shell and out of the cell, while the valence electrons relax, without spin, and the atoms and the other core electrons are held. That cost less the 1s level's depth is set against its mean over eight O, or two atoms of that metal, drawn at random from the perfect cell, and the difference is added to the initial-state shift. A defect's cell is aligned with the perfect one on the levels of the half of the atoms that lie furthest from the defect. The atoms described are any hydroxyl's O, the nearest metal to any H on metal and, where electrons are trapped, the nearby metal or pair of metals whose spheres gain most s electrons in r²SCAN. Beside an H, those must also match the metals that hold the electrons in our DFT code. If that leaves no O or no metal, the most changed one is added, which is that within 4 Å whose 1s level the defect moves most, up or down. In, Ga and Zn count as bonded to O within 2.65, 2.35 and 2.5 Å, and to H within 2.45, 2.2 and 2.25, and H to O within 1.3. An initial-state shift can have the wrong sign beside a defect: in our first 450 or so defects, r²SCAN's hole added 0.4 to 1.0 eV at a hydroxyl, and took 0.3 to 1.0 eV from a metal with trapped electrons, 0.2 ± 0.1 from a hydride's metal and 0.1 ± 0.2 from an O beside a vacancy. Beside a charged defect that was alone, with no free carriers, the shifts would be roughly 0.2 eV higher for each positive charge and lower for each negative one, which can be 100% of them, and that isn't added. The few drawn atoms leave the zero of the shifts with a hole unsure by about 0.04 eV, or 8% of a shift of 0.5 eV. In five defects' cells, a cutoff of 600 eV or four k-points moved r²SCAN's shifts by at most 0.01 eV, or 2% of their mean size. Between gases, such shifts were within about 5% of those of PySCF with all electrons, though each metal had only two or three gases. No larger cell was tried, and no second code has repeated a film. Against hydroxyls' measured O 1s shifts in eight crystalline hydroxides and oxyhydroxides, r²SCAN's were 14% (0.16 eV) off on average, mostly too small, which passes our bar of 25%. LAK's and HSE06's were 12% off. In amorphous InGaZnO₄, ZnGa₂O₄ and ZnAl₂O₄, seven separations of O 1s from a metal's line, less the same in that metal's own oxide, were 92% (0.23 eV) off in r²SCAN, which misses that bar, though the sources themselves scatter by 0.1 to 0.3 eV. The shifts of metal–metal bonds in GaSe and InSe had the right sign and were 33% too small, but are too few for a test. No shift at a vacancy or a hydride was checked."], "members": [{"member": "cell 1, site 73", "note": "Its form leaves a lasting rearrangement of the film.", "r²SCAN": 0.17}, {"member": "cell 1, site 77", "r²SCAN": 0.1}, {"member": "cell 1, site 93", "r²SCAN": 0.13}, {"member": "cell 2, site 106", "note": "Its form leaves a lasting rearrangement of the film. Its form lies over another that a wider search found at its site.", "r²SCAN": 0.03}, {"member": "cell 2, site 87", "note": "Its form lies over another that a wider search found at its site.", "r²SCAN": 0.05}, {"member": "cell 2, site 93", "r²SCAN": 0.14}, {"member": "cell 3, site 115", "r²SCAN": 0.05}, {"member": "cell 3, site 116", "r²SCAN": 0.22}, {"member": "cell 3, site 140", "note": "Its form relaxes to another structure in HSE06.", "r²SCAN": -0.04}, {"member": "cell 3, site 75", "r²SCAN": 0.13}, {"member": "cell 4, site 117", "note": "Its form leaves a lasting rearrangement of the film.", "r²SCAN": 0.08}, {"member": "cell 4, site 146", "r²SCAN": 0.1}, {"member": "cell 4, site 157", "r²SCAN": 0.13}, {"member": "cell 4, site 93", "note": "Its form lies over another that a wider search found at its site.", "r²SCAN": 0.16}, {"member": "cell 4, site 93, from a later search", "r²SCAN": 0.03}, {"member": "cell 5, site 114", "r²SCAN": 0.1}, {"member": "cell 5, site 126", "note": "Its form leaves a lasting rearrangement of the film.", "r²SCAN": -0.13}, {"member": "cell 5, site 157", "r²SCAN": 0.13}, {"member": "cell 5, site 159", "note": "Its form lies over another that a wider search found at its site.", "r²SCAN": 0.02}, {"member": "cell 5, site 159, from a later search", "note": "Its form leaves a lasting rearrangement of the film. Its form lies over another that a wider search found at its site.", "r²SCAN": 0.17}, {"member": "cell 6, site 117", "r²SCAN": 0.22}, {"member": "cell 6, site 137", "r²SCAN": 0.12}, {"member": "cell 6, site 78", "r²SCAN": -0.14}, {"member": "cell 6, site 87", "note": "Its form leaves a lasting rearrangement of the film.", "r²SCAN": 0.04}, {"member": "cell 7, site 105", "note": "Its form leaves a lasting rearrangement of the film.", "r²SCAN": -0.05}, {"member": "cell 7, site 113", "r²SCAN": 0.07}, {"member": "cell 7, site 159"}, {"member": "cell 7, site 71", "note": "Its form leaves a lasting rearrangement of the film.", "r²SCAN": 0.0}]}, {"quantity": "the change from the perfect film in the number of the cell's O other than a hydroxyl's with an initial-state shift of over +0.8 eV at charge +1", "methods_and_checks": ["Plane-wave PAW DFT in VASP 6.6.1, with the potentials In_d, Ga_d_GW, Zn, O and H, at 450 eV, in a periodic amorphous cell of about 72 metal atoms, made self-consistent at the one k-point (¼, ¼, ¼). Each run begins with a rough one in PBEsol, which in a charged cell gives a BRMIX warning, as it starts from neutral atoms. Every run is a single point at a structure that r²SCAN relaxed in our DFT code, in a cell that a learned potential had quenched. A defect's structure is a minimum from a search about one site. It needn't be the lowest there, nor its charge the stable one. The cell has one defect for about 100 O, and a uniform background cancels any charge. Its O are matched to the perfect film's by the least movement, which also names any vacant site, and a distance from the defect is from the nearest of that site and its H. r²SCAN and LAK are meta-GGAs, and HSE06 is a screened hybrid. A shift is a core electron's binding energy, as XPS sees it, less its element's mean in the perfect cell. An initial-state shift has no hole, and is that of the depth of r²SCAN's 1s level, for the metals too. A shift with the hole comes from the cost in total energy of taking an electron from one atom's O 1s, In 3d, Ga 2p or Zn 2p shell and out of the cell, while the valence electrons relax, without spin, and the atoms and the other core electrons are held. That cost less the 1s level's depth is set against its mean over eight O, or two atoms of that metal, drawn at random from the perfect cell, and the difference is added to the initial-state shift. A defect's cell is aligned with the perfect one on the levels of the half of the atoms that lie furthest from the defect. The atoms described are any hydroxyl's O, the nearest metal to any H on metal and, where electrons are trapped, the nearby metal or pair of metals whose spheres gain most s electrons in r²SCAN. Beside an H, those must also match the metals that hold the electrons in our DFT code. If that leaves no O or no metal, the most changed one is added, which is that within 4 Å whose 1s level the defect moves most, up or down. In, Ga and Zn count as bonded to O within 2.65, 2.35 and 2.5 Å, and to H within 2.45, 2.2 and 2.25, and H to O within 1.3. An initial-state shift can have the wrong sign beside a defect: in our first 450 or so defects, r²SCAN's hole added 0.4 to 1.0 eV at a hydroxyl, and took 0.3 to 1.0 eV from a metal with trapped electrons, 0.2 ± 0.1 from a hydride's metal and 0.1 ± 0.2 from an O beside a vacancy. Beside a charged defect that was alone, with no free carriers, the shifts would be roughly 0.2 eV higher for each positive charge and lower for each negative one, which can be 100% of them, and that isn't added. The few drawn atoms leave the zero of the shifts with a hole unsure by about 0.04 eV, or 8% of a shift of 0.5 eV. In five defects' cells, a cutoff of 600 eV or four k-points moved r²SCAN's shifts by at most 0.01 eV, or 2% of their mean size. Between gases, such shifts were within about 5% of those of PySCF with all electrons, though each metal had only two or three gases. No larger cell was tried, and no second code has repeated a film. Against hydroxyls' measured O 1s shifts in eight crystalline hydroxides and oxyhydroxides, r²SCAN's were 14% (0.16 eV) off on average, mostly too small, which passes our bar of 25%. LAK's and HSE06's were 12% off. In amorphous InGaZnO₄, ZnGa₂O₄ and ZnAl₂O₄, seven separations of O 1s from a metal's line, less the same in that metal's own oxide, were 92% (0.23 eV) off in r²SCAN, which misses that bar, though the sources themselves scatter by 0.1 to 0.3 eV. The shifts of metal–metal bonds in GaSe and InSe had the right sign and were 33% too small, but are too few for a test. No shift at a vacancy or a hydride was checked."], "members": [{"member": "cell 1, site 73", "note": "Its form leaves a lasting rearrangement of the film.", "r²SCAN": 0.0}, {"member": "cell 1, site 77", "r²SCAN": 1.0}, {"member": "cell 1, site 93", "r²SCAN": 1.0}, {"member": "cell 2, site 106", "note": "Its form leaves a lasting rearrangement of the film. Its form lies over another that a wider search found at its site.", "r²SCAN": 0.0}, {"member": "cell 2, site 87", "note": "Its form lies over another that a wider search found at its site.", "r²SCAN": 0.0}, {"member": "cell 2, site 93", "r²SCAN": -1.0}, {"member": "cell 3, site 115", "r²SCAN": 0.0}, {"member": "cell 3, site 116", "r²SCAN": 0.0}, {"member": "cell 3, site 140", "note": "Its form relaxes to another structure in HSE06.", "r²SCAN": 0.0}, {"member": "cell 3, site 75", "r²SCAN": 0.0}, {"member": "cell 4, site 117", "note": "Its form leaves a lasting rearrangement of the film.", "r²SCAN": -1.0}, {"member": "cell 4, site 146", "r²SCAN": -1.0}, {"member": "cell 4, site 157", "r²SCAN": -1.0}, {"member": "cell 4, site 93", "note": "Its form lies over another that a wider search found at its site.", "r²SCAN": 0.0}, {"member": "cell 4, site 93, from a later search", "r²SCAN": -2.0}, {"member": "cell 5, site 114", "r²SCAN": 0.0}, {"member": "cell 5, site 126", "note": "Its form leaves a lasting rearrangement of the film.", "r²SCAN": -3.0}, {"member": "cell 5, site 157", "r²SCAN": -2.0}, {"member": "cell 5, site 159", "note": "Its form lies over another that a wider search found at its site.", "r²SCAN": -2.0}, {"member": "cell 5, site 159, from a later search", "note": "Its form leaves a lasting rearrangement of the film. Its form lies over another that a wider search found at its site.", "r²SCAN": -3.0}, {"member": "cell 6, site 117", "r²SCAN": 1.0}, {"member": "cell 6, site 137", "r²SCAN": 1.0}, {"member": "cell 6, site 78", "r²SCAN": 0.0}, {"member": "cell 6, site 87", "note": "Its form leaves a lasting rearrangement of the film.", "r²SCAN": 0.0}, {"member": "cell 7, site 105", "note": "Its form leaves a lasting rearrangement of the film.", "r²SCAN": 1.0}, {"member": "cell 7, site 113", "r²SCAN": 0.0}, {"member": "cell 7, site 159", "r²SCAN": 1.0}, {"member": "cell 7, site 71", "note": "Its form leaves a lasting rearrangement of the film.", "r²SCAN": 0.0}]}, {"quantity": "the Ga 2p shift of a metal with a share of the trapped electrons at charge −1 (with two electrons trapped on metals), with the hole, in eV", "methods_and_checks": ["Plane-wave PAW DFT in VASP 6.6.1, with the potentials In_d, Ga_d_GW, Zn, O and H, at 450 eV, in a periodic amorphous cell of about 72 metal atoms, made self-consistent at the one k-point (¼, ¼, ¼). Each run begins with a rough one in PBEsol, which in a charged cell gives a BRMIX warning, as it starts from neutral atoms. Every run is a single point at a structure that r²SCAN relaxed in our DFT code, in a cell that a learned potential had quenched. A defect's structure is a minimum from a search about one site. It needn't be the lowest there, nor its charge the stable one. The cell has one defect for about 100 O, and a uniform background cancels any charge. Its O are matched to the perfect film's by the least movement, which also names any vacant site, and a distance from the defect is from the nearest of that site and its H. r²SCAN and LAK are meta-GGAs, and HSE06 is a screened hybrid. A shift is a core electron's binding energy, as XPS sees it, less its element's mean in the perfect cell. An initial-state shift has no hole, and is that of the depth of r²SCAN's 1s level, for the metals too. A shift with the hole comes from the cost in total energy of taking an electron from one atom's O 1s, In 3d, Ga 2p or Zn 2p shell and out of the cell, while the valence electrons relax, without spin, and the atoms and the other core electrons are held. That cost less the 1s level's depth is set against its mean over eight O, or two atoms of that metal, drawn at random from the perfect cell, and the difference is added to the initial-state shift. A defect's cell is aligned with the perfect one on the levels of the half of the atoms that lie furthest from the defect. The atoms described are any hydroxyl's O, the nearest metal to any H on metal and, where electrons are trapped, the nearby metal or pair of metals whose spheres gain most s electrons in r²SCAN. Beside an H, those must also match the metals that hold the electrons in our DFT code. If that leaves no O or no metal, the most changed one is added, which is that within 4 Å whose 1s level the defect moves most, up or down. In, Ga and Zn count as bonded to O within 2.65, 2.35 and 2.5 Å, and to H within 2.45, 2.2 and 2.25, and H to O within 1.3. An initial-state shift can have the wrong sign beside a defect: in our first 450 or so defects, r²SCAN's hole added 0.4 to 1.0 eV at a hydroxyl, and took 0.3 to 1.0 eV from a metal with trapped electrons, 0.2 ± 0.1 from a hydride's metal and 0.1 ± 0.2 from an O beside a vacancy. Beside a charged defect that was alone, with no free carriers, the shifts would be roughly 0.2 eV higher for each positive charge and lower for each negative one, which can be 100% of them, and that isn't added. The few drawn atoms leave the zero of the shifts with a hole unsure by about 0.04 eV, or 8% of a shift of 0.5 eV. In five defects' cells, a cutoff of 600 eV or four k-points moved r²SCAN's shifts by at most 0.01 eV, or 2% of their mean size. Between gases, such shifts were within about 5% of those of PySCF with all electrons, though each metal had only two or three gases. No larger cell was tried, and no second code has repeated a film. Against hydroxyls' measured O 1s shifts in eight crystalline hydroxides and oxyhydroxides, r²SCAN's were 14% (0.16 eV) off on average, mostly too small, which passes our bar of 25%. LAK's and HSE06's were 12% off. In amorphous InGaZnO₄, ZnGa₂O₄ and ZnAl₂O₄, seven separations of O 1s from a metal's line, less the same in that metal's own oxide, were 92% (0.23 eV) off in r²SCAN, which misses that bar, though the sources themselves scatter by 0.1 to 0.3 eV. The shifts of metal–metal bonds in GaSe and InSe had the right sign and were 33% too small, but are too few for a test. No shift at a vacancy or a hydride was checked."], "members": [{"member": "cell 1, site 73, Ga 30 (4 O)", "note": "Its form is shallow in r²SCAN, and may ionise in a larger cell. Its form leaves a lasting rearrangement of the film. Its form is of a sort that in HSE06 is almost never as stable as charge +1, except in Ga-rich films with no In.", "LAK": -0.8}, {"member": "cell 1, site 81, Ga 36 (3 O)", "note": "Its form is of a sort that in HSE06 is almost never as stable as charge +1, except in Ga-rich films with no In.", "r²SCAN": -0.21, "LAK": -0.25, "HSE06": -0.25}, {"note": "Its form leaves a lasting rearrangement of the film. Its form is of a sort that in HSE06 is almost never as stable as charge +1, except in Ga-rich films with no In."}, {"note": "Its form leaves a lasting rearrangement of the film. Its form is of a sort that in HSE06 is almost never as stable as charge +1, except in Ga-rich films with no In.", "HSE06": -0.4}]}, {"quantity": "the Ga 2p shift of the most changed metal within 4 Å at charge +1, with the hole, in eV", "methods_and_checks": ["Plane-wave PAW DFT in VASP 6.6.1, with the potentials In_d, Ga_d_GW, Zn, O and H, at 450 eV, in a periodic amorphous cell of about 72 metal atoms, made self-consistent at the one k-point (¼, ¼, ¼). Each run begins with a rough one in PBEsol, which in a charged cell gives a BRMIX warning, as it starts from neutral atoms. Every run is a single point at a structure that r²SCAN relaxed in our DFT code, in a cell that a learned potential had quenched. A defect's structure is a minimum from a search about one site. It needn't be the lowest there, nor its charge the stable one. The cell has one defect for about 100 O, and a uniform background cancels any charge. Its O are matched to the perfect film's by the least movement, which also names any vacant site, and a distance from the defect is from the nearest of that site and its H. r²SCAN and LAK are meta-GGAs, and HSE06 is a screened hybrid. A shift is a core electron's binding energy, as XPS sees it, less its element's mean in the perfect cell. An initial-state shift has no hole, and is that of the depth of r²SCAN's 1s level, for the metals too. A shift with the hole comes from the cost in total energy of taking an electron from one atom's O 1s, In 3d, Ga 2p or Zn 2p shell and out of the cell, while the valence electrons relax, without spin, and the atoms and the other core electrons are held. That cost less the 1s level's depth is set against its mean over eight O, or two atoms of that metal, drawn at random from the perfect cell, and the difference is added to the initial-state shift. A defect's cell is aligned with the perfect one on the levels of the half of the atoms that lie furthest from the defect. The atoms described are any hydroxyl's O, the nearest metal to any H on metal and, where electrons are trapped, the nearby metal or pair of metals whose spheres gain most s electrons in r²SCAN. Beside an H, those must also match the metals that hold the electrons in our DFT code. If that leaves no O or no metal, the most changed one is added, which is that within 4 Å whose 1s level the defect moves most, up or down. In, Ga and Zn count as bonded to O within 2.65, 2.35 and 2.5 Å, and to H within 2.45, 2.2 and 2.25, and H to O within 1.3. An initial-state shift can have the wrong sign beside a defect: in our first 450 or so defects, r²SCAN's hole added 0.4 to 1.0 eV at a hydroxyl, and took 0.3 to 1.0 eV from a metal with trapped electrons, 0.2 ± 0.1 from a hydride's metal and 0.1 ± 0.2 from an O beside a vacancy. Beside a charged defect that was alone, with no free carriers, the shifts would be roughly 0.2 eV higher for each positive charge and lower for each negative one, which can be 100% of them, and that isn't added. The few drawn atoms leave the zero of the shifts with a hole unsure by about 0.04 eV, or 8% of a shift of 0.5 eV. In five defects' cells, a cutoff of 600 eV or four k-points moved r²SCAN's shifts by at most 0.01 eV, or 2% of their mean size. Between gases, such shifts were within about 5% of those of PySCF with all electrons, though each metal had only two or three gases. No larger cell was tried, and no second code has repeated a film. Against hydroxyls' measured O 1s shifts in eight crystalline hydroxides and oxyhydroxides, r²SCAN's were 14% (0.16 eV) off on average, mostly too small, which passes our bar of 25%. LAK's and HSE06's were 12% off. In amorphous InGaZnO₄, ZnGa₂O₄ and ZnAl₂O₄, seven separations of O 1s from a metal's line, less the same in that metal's own oxide, were 92% (0.23 eV) off in r²SCAN, which misses that bar, though the sources themselves scatter by 0.1 to 0.3 eV. The shifts of metal–metal bonds in GaSe and InSe had the right sign and were 33% too small, but are too few for a test. No shift at a vacancy or a hydride was checked."], "members": [{"member": "cell 1, site 73, Ga 30 (5 O)", "note": "Its form leaves a lasting rearrangement of the film.", "r²SCAN": -0.02, "LAK": 0.02, "HSE06": -0.04}, {"member": "cell 5, site 157, Ga 39 (4 O)", "HSE06": 0.41}]}, {"quantity": "the In 3d shift of a metal with a share of the trapped electrons at charge −1 (with two electrons trapped on metals), with the hole, in eV", "methods_and_checks": ["Plane-wave PAW DFT in VASP 6.6.1, with the potentials In_d, Ga_d_GW, Zn, O and H, at 450 eV, in a periodic amorphous cell of about 72 metal atoms, made self-consistent at the one k-point (¼, ¼, ¼). Each run begins with a rough one in PBEsol, which in a charged cell gives a BRMIX warning, as it starts from neutral atoms. Every run is a single point at a structure that r²SCAN relaxed in our DFT code, in a cell that a learned potential had quenched. A defect's structure is a minimum from a search about one site. It needn't be the lowest there, nor its charge the stable one. The cell has one defect for about 100 O, and a uniform background cancels any charge. Its O are matched to the perfect film's by the least movement, which also names any vacant site, and a distance from the defect is from the nearest of that site and its H. r²SCAN and LAK are meta-GGAs, and HSE06 is a screened hybrid. A shift is a core electron's binding energy, as XPS sees it, less its element's mean in the perfect cell. An initial-state shift has no hole, and is that of the depth of r²SCAN's 1s level, for the metals too. A shift with the hole comes from the cost in total energy of taking an electron from one atom's O 1s, In 3d, Ga 2p or Zn 2p shell and out of the cell, while the valence electrons relax, without spin, and the atoms and the other core electrons are held. That cost less the 1s level's depth is set against its mean over eight O, or two atoms of that metal, drawn at random from the perfect cell, and the difference is added to the initial-state shift. A defect's cell is aligned with the perfect one on the levels of the half of the atoms that lie furthest from the defect. The atoms described are any hydroxyl's O, the nearest metal to any H on metal and, where electrons are trapped, the nearby metal or pair of metals whose spheres gain most s electrons in r²SCAN. Beside an H, those must also match the metals that hold the electrons in our DFT code. If that leaves no O or no metal, the most changed one is added, which is that within 4 Å whose 1s level the defect moves most, up or down. In, Ga and Zn count as bonded to O within 2.65, 2.35 and 2.5 Å, and to H within 2.45, 2.2 and 2.25, and H to O within 1.3. An initial-state shift can have the wrong sign beside a defect: in our first 450 or so defects, r²SCAN's hole added 0.4 to 1.0 eV at a hydroxyl, and took 0.3 to 1.0 eV from a metal with trapped electrons, 0.2 ± 0.1 from a hydride's metal and 0.1 ± 0.2 from an O beside a vacancy. Beside a charged defect that was alone, with no free carriers, the shifts would be roughly 0.2 eV higher for each positive charge and lower for each negative one, which can be 100% of them, and that isn't added. The few drawn atoms leave the zero of the shifts with a hole unsure by about 0.04 eV, or 8% of a shift of 0.5 eV. In five defects' cells, a cutoff of 600 eV or four k-points moved r²SCAN's shifts by at most 0.01 eV, or 2% of their mean size. Between gases, such shifts were within about 5% of those of PySCF with all electrons, though each metal had only two or three gases. No larger cell was tried, and no second code has repeated a film. Against hydroxyls' measured O 1s shifts in eight crystalline hydroxides and oxyhydroxides, r²SCAN's were 14% (0.16 eV) off on average, mostly too small, which passes our bar of 25%. LAK's and HSE06's were 12% off. In amorphous InGaZnO₄, ZnGa₂O₄ and ZnAl₂O₄, seven separations of O 1s from a metal's line, less the same in that metal's own oxide, were 92% (0.23 eV) off in r²SCAN, which misses that bar, though the sources themselves scatter by 0.1 to 0.3 eV. The shifts of metal–metal bonds in GaSe and InSe had the right sign and were 33% too small, but are too few for a test. No shift at a vacancy or a hydride was checked."], "members": [{"member": "cell 1, site 73, In 2 (4 O)", "note": "Its form is shallow in r²SCAN, and may ionise in a larger cell. Its form leaves a lasting rearrangement of the film. Its form is of a sort that in HSE06 is almost never as stable as charge +1, except in Ga-rich films with no In.", "r²SCAN": -0.89, "HSE06": -1.01}, {"member": "cell 1, site 77, In 22 (4 O)", "note": "Its form is shallow in r²SCAN, and may ionise in a larger cell. Its form is of a sort that in HSE06 is almost never as stable as charge +1, except in Ga-rich films with no In."}, {"member": "cell 1, site 81, In 0 (5 O)", "note": "Its form is of a sort that in HSE06 is almost never as stable as charge +1, except in Ga-rich films with no In.", "r²SCAN": -0.14}, {"member": "cell 1, site 93, In 6 (4 O)", "note": "Its form is shallow in r²SCAN, and may ionise in a larger cell. Its form leaves a lasting rearrangement of the film. Its form is of a sort that in HSE06 is almost never as stable as charge +1, except in Ga-rich films with no In."}, {"member": "cell 2, site 106, In 25 (4 O)", "note": "Its form is shallow in r²SCAN, and may ionise in a larger cell. Its form leaves a lasting rearrangement of the film. Its form is of a sort that in HSE06 is almost never as stable as charge +1, except in Ga-rich films with no In.", "r²SCAN": -0.53, "LAK": -0.52, "HSE06": -0.66}, {"member": "cell 2, site 87, In 1 (3 O)", "note": "Its form leaves a lasting rearrangement of the film. Its form is of a sort that in HSE06 is almost never as stable as charge +1, except in Ga-rich films with no In.", "r²SCAN": -0.52, "LAK": -0.58, "HSE06": -0.58}, {"member": "cell 2, site 93, In 19 (5 O)", "note": "Its form is of a sort that in HSE06 is almost never as stable as charge +1, except in Ga-rich films with no In.", "r²SCAN": -0.09, "LAK": -0.08}, {"member": "cell 2, site 93, In 8 (5 O)", "note": "Its form is of a sort that in HSE06 is almost never as stable as charge +1, except in Ga-rich films with no In.", "r²SCAN": -0.2, "HSE06": -0.26}, {"member": "cell 2, site 97, In 19 (5 O)", "note": "Its form is shallow in r²SCAN, and may ionise in a larger cell. Its form is of a sort that in HSE06 is almost never as stable as charge +1, except in Ga-rich films with no In.", "r²SCAN": -0.3, "LAK": -0.33, "HSE06": -0.42}, {"member": "cell 2, site 97, In 8 (5 O)", "note": "Its form is shallow in r²SCAN, and may ionise in a larger cell. Its form is of a sort that in HSE06 is almost never as stable as charge +1, except in Ga-rich films with no In.", "r²SCAN": -0.6, "LAK": -0.62}, {"member": "cell 3, site 115, In 2 (5 O)", "note": "Its form is shallow in r²SCAN, and may ionise in a larger cell. Its form leaves a lasting rearrangement of the film. Its form lies over another that a wider search found at its site. Its form is of a sort that in HSE06 is almost never as stable as charge +1, except in Ga-rich films with no In.", "LAK": -0.53, "HSE06": -0.55}, {"member": "cell 3, site 115, In 3 (4 O)", "note": "Its form is shallow in r²SCAN, and may ionise in a larger cell. Its form leaves a lasting rearrangement of the film. Its form lies over another that a wider search found at its site. Its form is of a sort that in HSE06 is almost never as stable as charge +1, except in Ga-rich films with no In.", "r²SCAN": -0.33}, {"member": "cell 3, site 116, In 1 (4 O)", "note": "Its form leaves a lasting rearrangement of the film. Its form is of a sort that in HSE06 is almost never as stable as charge +1, except in Ga-rich films with no In.", "r²SCAN": -0.41, "HSE06": -0.45}, {"member": "cell 3, site 116, In 5 (4 O)", "note": "Its form leaves a lasting rearrangement of the film. Its form is of a sort that in HSE06 is almost never as stable as charge +1, except in Ga-rich films with no In.", "HSE06": -0.21}, {"member": "cell 3, site 75, In 15 (5 O)", "note": "Its form is shallow in r²SCAN, and may ionise in a larger cell. Its form is of a sort that in HSE06 is almost never as stable as charge +1, except in Ga-rich films with no In.", "r²SCAN": -0.65, "LAK": -0.69}, {"note": "Its form is shallow in r²SCAN, and may ionise in a larger cell. Its form leaves a lasting rearrangement of the film. Its form is of a sort that in HSE06 is almost never as stable as charge +1, except in Ga-rich films with no In."}, {"member": "cell 4, site 146, In 0 (4 O)", "note": "Its form is shallow in r²SCAN, and may ionise in a larger cell. Its form leaves a lasting rearrangement of the film. Its form is of a sort that in HSE06 is almost never as stable as charge +1, except in Ga-rich films with no In.", "r²SCAN": -0.57, "LAK": -0.57, "HSE06": -0.71}, {"member": "cell 4, site 157, In 16 (5 O)", "note": "Its form is shallow in r²SCAN, and may ionise in a larger cell. Its form leaves a lasting rearrangement of the film. Its form is of a sort that in HSE06 is almost never as stable as charge +1, except in Ga-rich films with no In. Its form relaxes to another structure in HSE06.", "r²SCAN": -0.52, "LAK": -0.52, "HSE06": -0.62}, {"member": "cell 4, site 157, In 8 (4 O)", "note": "Its form is shallow in r²SCAN, and may ionise in a larger cell. Its form leaves a lasting rearrangement of the film. Its form is of a sort that in HSE06 is almost never as stable as charge +1, except in Ga-rich films with no In. Its form relaxes to another structure in HSE06.", "LAK": -0.41, "HSE06": -0.45}, {"member": "cell 5, site 126, In 20 (3 O)", "note": "Its form is shallow in r²SCAN, and may ionise in a larger cell. Its form is of a sort that in HSE06 is almost never as stable as charge +1, except in Ga-rich films with no In.", "r²SCAN": -0.53, "LAK": -0.53, "HSE06": -0.66}, {"member": "cell 5, site 157, In 16 (2 O)", "note": "Its form is shallow in r²SCAN, and may ionise in a larger cell. Its form leaves a lasting rearrangement of the film. Its form lies over another that a wider search found at its site. Its form is of a sort that in HSE06 is almost never as stable as charge +1, except in Ga-rich films with no In.", "r²SCAN": -0.54, "LAK": -0.52, "HSE06": -0.67}, {"member": "cell 5, site 157, from a search of the whole cell, In 0 (4 O)", "note": "Its form is shallow in r²SCAN, and may ionise in a larger cell. Its form leaves a lasting rearrangement of the film. Its form is of a sort that in HSE06 is almost never as stable as charge +1, except in Ga-rich films with no In.", "r²SCAN": -0.68, "LAK": -0.69, "HSE06": -0.89}, {"member": "cell 5, site 159, In 21 (4 O)", "note": "Its form is shallow in r²SCAN, and may ionise in a larger cell. Its form leaves a lasting rearrangement of the film. Its form lies over another that a wider search found at its site. Its form is of a sort that in HSE06 is almost never as stable as charge +1, except in Ga-rich films with no In.", "r²SCAN": -0.77, "LAK": -0.81, "HSE06": -0.89}, {"note": "Its form leaves a lasting rearrangement of the film. Its form lies over another that a wider search found at its site. Its form is of a sort that in HSE06 is almost never as stable as charge +1, except in Ga-rich films with no In. Its form relaxes to another structure in HSE06.", "r²SCAN": -0.31, "LAK": -0.34}, {"member": "cell 6, site 137, In 23 (5 O)", "note": "Its form leaves a lasting rearrangement of the film. Its form is of a sort that in HSE06 is almost never as stable as charge +1, except in Ga-rich films with no In.", "r²SCAN": 0.05, "LAK": 0.04, "HSE06": 0.01}, {"member": "cell 6, site 137, In 6 (3 O)", "note": "Its form leaves a lasting rearrangement of the film. Its form is of a sort that in HSE06 is almost never as stable as charge +1, except in Ga-rich films with no In.", "r²SCAN": -0.09, "LAK": -0.07}, {"member": "cell 6, site 78, In 15 (4 O)", "note": "Its form is of a sort that in HSE06 is almost never as stable as charge +1, except in Ga-rich films with no In.", "LAK": -0.4}, {"member": "cell 6, site 78, In 3 (4 O)", "note": "Its form is of a sort that in HSE06 is almost never as stable as charge +1, except in Ga-rich films with no In.", "r²SCAN": -0.46, "LAK": -0.52, "HSE06": -0.51}, {"member": "cell 6, site 87, In 15 (4 O)", "note": "Its form is shallow in r²SCAN, and may ionise in a larger cell. Its form lies over another that a wider search found at its site. Its form is of a sort that in HSE06 is almost never as stable as charge +1, except in Ga-rich films with no In.", "r²SCAN": -0.45, "LAK": -0.51, "HSE06": -0.52}, {"member": "cell 6, site 87, In 21 (4 O)", "note": "Its form is shallow in r²SCAN, and may ionise in a larger cell. Its form lies over another that a wider search found at its site. Its form is of a sort that in HSE06 is almost never as stable as charge +1, except in Ga-rich films with no In.", "r²SCAN": -0.95, "LAK": -1.04, "HSE06": -1.05}, {"member": "cell 7, site 105, In 7 (3 O)", "note": "Its form is shallow in r²SCAN, and may ionise in a larger cell. Its form leaves a lasting rearrangement of the film. Its form lies over another that a wider search found at its site. Its form is of a sort that in HSE06 is almost never as stable as charge +1, except in Ga-rich films with no In.", "r²SCAN": -0.64, "LAK": -0.7, "HSE06": -0.71}, {"member": "cell 7, site 113, In 26 (3 O)", "note": "Its form is shallow in r²SCAN, and may ionise in a larger cell. Its form is of a sort that in HSE06 is almost never as stable as charge +1, except in Ga-rich films with no In.", "r²SCAN": -0.49, "LAK": -0.51, "HSE06": -0.54}, {"member": "cell 7, site 159, In 9 (3 O)", "note": "Its form leaves a lasting rearrangement of the film. Its form is of a sort that in HSE06 is almost never as stable as charge +1, except in Ga-rich films with no In.", "r²SCAN": -0.34, "HSE06": -0.39}, {"member": "cell 7, site 71, In 27 (3 O)", "note": "Its form is shallow in r²SCAN, and may ionise in a larger cell. Its form is of a sort that in HSE06 is almost never as stable as charge +1, except in Ga-rich films with no In.", "r²SCAN": -0.69, "LAK": -0.7, "HSE06": -0.81}]}, {"quantity": "the O 1s shift of a hydroxyl's O at charge +1, with the hole, in eV", "methods_and_checks": ["Plane-wave PAW DFT in VASP 6.6.1, with the potentials In_d, Ga_d_GW, Zn, O and H, at 450 eV, in a periodic amorphous cell of about 72 metal atoms, made self-consistent at the one k-point (¼, ¼, ¼). Each run begins with a rough one in PBEsol, which in a charged cell gives a BRMIX warning, as it starts from neutral atoms. Every run is a single point at a structure that r²SCAN relaxed in our DFT code, in a cell that a learned potential had quenched. A defect's structure is a minimum from a search about one site. It needn't be the lowest there, nor its charge the stable one. The cell has one defect for about 100 O, and a uniform background cancels any charge. Its O are matched to the perfect film's by the least movement, which also names any vacant site, and a distance from the defect is from the nearest of that site and its H. r²SCAN and LAK are meta-GGAs, and HSE06 is a screened hybrid. A shift is a core electron's binding energy, as XPS sees it, less its element's mean in the perfect cell. An initial-state shift has no hole, and is that of the depth of r²SCAN's 1s level, for the metals too. A shift with the hole comes from the cost in total energy of taking an electron from one atom's O 1s, In 3d, Ga 2p or Zn 2p shell and out of the cell, while the valence electrons relax, without spin, and the atoms and the other core electrons are held. That cost less the 1s level's depth is set against its mean over eight O, or two atoms of that metal, drawn at random from the perfect cell, and the difference is added to the initial-state shift. A defect's cell is aligned with the perfect one on the levels of the half of the atoms that lie furthest from the defect. The atoms described are any hydroxyl's O, the nearest metal to any H on metal and, where electrons are trapped, the nearby metal or pair of metals whose spheres gain most s electrons in r²SCAN. Beside an H, those must also match the metals that hold the electrons in our DFT code. If that leaves no O or no metal, the most changed one is added, which is that within 4 Å whose 1s level the defect moves most, up or down. In, Ga and Zn count as bonded to O within 2.65, 2.35 and 2.5 Å, and to H within 2.45, 2.2 and 2.25, and H to O within 1.3. An initial-state shift can have the wrong sign beside a defect: in our first 450 or so defects, r²SCAN's hole added 0.4 to 1.0 eV at a hydroxyl, and took 0.3 to 1.0 eV from a metal with trapped electrons, 0.2 ± 0.1 from a hydride's metal and 0.1 ± 0.2 from an O beside a vacancy. Beside a charged defect that was alone, with no free carriers, the shifts would be roughly 0.2 eV higher for each positive charge and lower for each negative one, which can be 100% of them, and that isn't added. The few drawn atoms leave the zero of the shifts with a hole unsure by about 0.04 eV, or 8% of a shift of 0.5 eV. In five defects' cells, a cutoff of 600 eV or four k-points moved r²SCAN's shifts by at most 0.01 eV, or 2% of their mean size. Between gases, such shifts were within about 5% of those of PySCF with all electrons, though each metal had only two or three gases. No larger cell was tried, and no second code has repeated a film. Against hydroxyls' measured O 1s shifts in eight crystalline hydroxides and oxyhydroxides, r²SCAN's were 14% (0.16 eV) off on average, mostly too small, which passes our bar of 25%. LAK's and HSE06's were 12% off. In amorphous InGaZnO₄, ZnGa₂O₄ and ZnAl₂O₄, seven separations of O 1s from a metal's line, less the same in that metal's own oxide, were 92% (0.23 eV) off in r²SCAN, which misses that bar, though the sources themselves scatter by 0.1 to 0.3 eV. The shifts of metal–metal bonds in GaSe and InSe had the right sign and were 33% too small, but are too few for a test. No shift at a vacancy or a hydride was checked."], "members": [{"member": "cell 1, site 73, O 103 (InGaZn)", "note": "Its form leaves a lasting rearrangement of the film.", "r²SCAN": 1.59, "LAK": 1.72, "HSE06": 1.62}, {"member": "cell 1, site 77, O 127 (In2Zn)", "r²SCAN": 1.18, "LAK": 1.34, "HSE06": 1.21}, {"r²SCAN": 1.1, "LAK": 1.24, "HSE06": 1.12}, {"member": "cell 2, site 106, O 153 (Ga2Zn)", "note": "Its form leaves a lasting rearrangement of the film. Its form lies over another that a wider search found at its site.", "r²SCAN": 1.95, "LAK": 2.07, "HSE06": 1.97}, {"member": "cell 2, site 87, O 157 (InZn)", "note": "Its form lies over another that a wider search found at its site.", "r²SCAN": 1.56, "LAK": 1.71, "HSE06": 1.59}, {"member": "cell 2, site 93, O 80 (In2)", "r²SCAN": 1.09, "LAK": 1.23, "HSE06": 1.12}, {"member": "cell 3, site 115, O 120 (In2)", "r²SCAN": 1.28, "LAK": 1.45}, {"member": "cell 3, site 116, O 87 (GaZn2)", "r²SCAN": 1.49, "LAK": 1.6, "HSE06": 1.5}, {"member": "cell 3, site 140, O 92 (InZn)", "note": "Its form relaxes to another structure in HSE06.", "LAK": 0.9, "HSE06": 0.79}, {"member": "cell 3, site 75, O 154 (InZn)", "r²SCAN": 1.22, "LAK": 1.35, "HSE06": 1.24}, {"note": "Its form leaves a lasting rearrangement of the film.", "r²SCAN": 0.97, "HSE06": 0.98}, {"member": "cell 4, site 146, O 88 (InZn2)", "r²SCAN": 2.43, "LAK": 2.59, "HSE06": 2.48}, {"r²SCAN": 1.55, "LAK": 1.71, "HSE06": 1.6}, {"member": "cell 4, site 93, O 93 (InZn2)", "note": "Its form lies over another that a wider search found at its site.", "r²SCAN": 1.82, "LAK": 1.94, "HSE06": 1.86}, {"member": "cell 4, site 93, from a later search, O 75 (In2)", "r²SCAN": 0.98, "LAK": 1.13, "HSE06": 1.0}, {"r²SCAN": 1.24, "LAK": 1.36, "HSE06": 1.25}, {"member": "cell 5, site 126, O 126 (In2Ga)", "note": "Its form leaves a lasting rearrangement of the film.", "r²SCAN": 1.67, "LAK": 1.8, "HSE06": 1.69}, {"member": "cell 5, site 157, O 98 (In2Ga)", "r²SCAN": 1.25, "LAK": 1.36, "HSE06": 1.29}, {"member": "cell 5, site 159, O 110 (GaZn2)", "note": "Its form lies over another that a wider search found at its site.", "r²SCAN": 1.37, "LAK": 1.48, "HSE06": 1.37}, {"member": "cell 5, site 159, from a later search, O 158 (InZn2)", "note": "Its form leaves a lasting rearrangement of the film. Its form lies over another that a wider search found at its site.", "r²SCAN": 1.29, "LAK": 1.43, "HSE06": 1.31}, {"r²SCAN": 1.64, "LAK": 1.76, "HSE06": 1.67}, {"member": "cell 6, site 137, O 99 (InZn2)", "r²SCAN": 1.89, "LAK": 2.01, "HSE06": 1.92}, {"member": "cell 6, site 78, O 152 (In2Zn)", "r²SCAN": 1.62, "LAK": 1.78, "HSE06": 1.64}, {"member": "cell 6, site 87, O 79 (InZn)", "note": "Its form leaves a lasting rearrangement of the film.", "r²SCAN": 1.49, "LAK": 1.64, "HSE06": 1.53}, {"member": "cell 7, site 105, O 128 (Zn3)", "note": "Its form leaves a lasting rearrangement of the film.", "r²SCAN": 1.44, "LAK": 1.53, "HSE06": 1.42}, {"member": "cell 7, site 113, O 113 (GaZn)", "r²SCAN": 2.16, "LAK": 2.3, "HSE06": 2.21}, {"member": "cell 7, site 159, O 74 (In2)", "r²SCAN": 1.06, "LAK": 1.21}, {"member": "cell 7, site 71, O 87 (In2Ga)", "note": "Its form leaves a lasting rearrangement of the film.", "r²SCAN": 0.98, "LAK": 1.11, "HSE06": 0.98}]}, {"quantity": "the O 1s shift of the most changed O within 4 Å at charge −1, with the hole, in eV", "methods_and_checks": ["Plane-wave PAW DFT in VASP 6.6.1, with the potentials In_d, Ga_d_GW, Zn, O and H, at 450 eV, in a periodic amorphous cell of about 72 metal atoms, made self-consistent at the one k-point (¼, ¼, ¼). Each run begins with a rough one in PBEsol, which in a charged cell gives a BRMIX warning, as it starts from neutral atoms. Every run is a single point at a structure that r²SCAN relaxed in our DFT code, in a cell that a learned potential had quenched. A defect's structure is a minimum from a search about one site. It needn't be the lowest there, nor its charge the stable one. The cell has one defect for about 100 O, and a uniform background cancels any charge. Its O are matched to the perfect film's by the least movement, which also names any vacant site, and a distance from the defect is from the nearest of that site and its H. r²SCAN and LAK are meta-GGAs, and HSE06 is a screened hybrid. A shift is a core electron's binding energy, as XPS sees it, less its element's mean in the perfect cell. An initial-state shift has no hole, and is that of the depth of r²SCAN's 1s level, for the metals too. A shift with the hole comes from the cost in total energy of taking an electron from one atom's O 1s, In 3d, Ga 2p or Zn 2p shell and out of the cell, while the valence electrons relax, without spin, and the atoms and the other core electrons are held. That cost less the 1s level's depth is set against its mean over eight O, or two atoms of that metal, drawn at random from the perfect cell, and the difference is added to the initial-state shift. A defect's cell is aligned with the perfect one on the levels of the half of the atoms that lie furthest from the defect. The atoms described are any hydroxyl's O, the nearest metal to any H on metal and, where electrons are trapped, the nearby metal or pair of metals whose spheres gain most s electrons in r²SCAN. Beside an H, those must also match the metals that hold the electrons in our DFT code. If that leaves no O or no metal, the most changed one is added, which is that within 4 Å whose 1s level the defect moves most, up or down. In, Ga and Zn count as bonded to O within 2.65, 2.35 and 2.5 Å, and to H within 2.45, 2.2 and 2.25, and H to O within 1.3. An initial-state shift can have the wrong sign beside a defect: in our first 450 or so defects, r²SCAN's hole added 0.4 to 1.0 eV at a hydroxyl, and took 0.3 to 1.0 eV from a metal with trapped electrons, 0.2 ± 0.1 from a hydride's metal and 0.1 ± 0.2 from an O beside a vacancy. Beside a charged defect that was alone, with no free carriers, the shifts would be roughly 0.2 eV higher for each positive charge and lower for each negative one, which can be 100% of them, and that isn't added. The few drawn atoms leave the zero of the shifts with a hole unsure by about 0.04 eV, or 8% of a shift of 0.5 eV. In five defects' cells, a cutoff of 600 eV or four k-points moved r²SCAN's shifts by at most 0.01 eV, or 2% of their mean size. Between gases, such shifts were within about 5% of those of PySCF with all electrons, though each metal had only two or three gases. No larger cell was tried, and no second code has repeated a film. Against hydroxyls' measured O 1s shifts in eight crystalline hydroxides and oxyhydroxides, r²SCAN's were 14% (0.16 eV) off on average, mostly too small, which passes our bar of 25%. LAK's and HSE06's were 12% off. In amorphous InGaZnO₄, ZnGa₂O₄ and ZnAl₂O₄, seven separations of O 1s from a metal's line, less the same in that metal's own oxide, were 92% (0.23 eV) off in r²SCAN, which misses that bar, though the sources themselves scatter by 0.1 to 0.3 eV. The shifts of metal–metal bonds in GaSe and InSe had the right sign and were 33% too small, but are too few for a test. No shift at a vacancy or a hydride was checked."], "members": [{"member": "cell 1, site 73, O 73 (InGaZn)", "note": "Its form is of a sort that usually isn't the lowest at this charge.", "r²SCAN": -0.82}, {"member": "cell 1, site 77, O 79 (In2Ga2)", "note": "Its form is of a sort that usually isn't the lowest at this charge.", "r²SCAN": -0.73, "LAK": -0.73}, {"member": "cell 1, site 81, O 112 (InGaZn)", "note": "Its form is of a sort that usually isn't the lowest at this charge.", "r²SCAN": -0.7, "LAK": -0.72, "HSE06": -0.75}, {"member": "cell 1, site 93, O 81 (GaZn2)", "note": "Its form leaves a lasting rearrangement of the film. Its form is of a sort that usually isn't the lowest at this charge.", "LAK": -0.2, "HSE06": -0.22}, {"member": "cell 2, site 106, O 96 (InZn3)", "note": "Its form is of a sort that usually isn't the lowest at this charge.", "r²SCAN": -0.72, "LAK": -0.77}, {"member": "cell 2, site 87, O 84 (In2Zn2)", "note": "Its form leaves a lasting rearrangement of the film. Its form is of a sort that usually isn't the lowest at this charge.", "r²SCAN": -0.3, "LAK": -0.32, "HSE06": -0.31}, {"member": "cell 2, site 93, O 89 (In3Zn)", "note": "Its form leaves a lasting rearrangement of the film. Its form is of a sort that usually isn't the lowest at this charge.", "r²SCAN": 0.09}, {"member": "cell 2, site 97, O 158 (In2Ga)", "note": "Its form is of a sort that usually isn't the lowest at this charge.", "LAK": -0.06, "HSE06": -0.1}, {"member": "cell 3, site 115, O 101 (In3)", "note": "Its form is of a sort that usually isn't the lowest at this charge. Its form relaxes to another structure in HSE06.", "r²SCAN": -0.67, "LAK": -0.67, "HSE06": -0.67}, {"member": "cell 3, site 116, O 105 (InGaZn)", "note": "Its form is of a sort that usually isn't the lowest at this charge."}, {"member": "cell 3, site 140, O 153 (InZn3)", "note": "Its form leaves a lasting rearrangement of the film. Its form is of a sort that usually isn't the lowest at this charge.", "r²SCAN": -0.64, "LAK": -0.71, "HSE06": -0.68}, {"member": "cell 3, site 75, O 127 (In3Ga)", "note": "Its form is of a sort that usually isn't the lowest at this charge.", "r²SCAN": -0.14, "HSE06": -0.13}, {"note": "Its form leaves a lasting rearrangement of the film. Its form is of a sort that usually isn't the lowest at this charge.", "r²SCAN": -0.36}, {"member": "cell 4, site 146, O 85 (InZn3)", "note": "Its form is of a sort that usually isn't the lowest at this charge.", "LAK": 0.08, "HSE06": 0.09}, {"note": "Its form is of a sort that usually isn't the lowest at this charge.", "r²SCAN": -0.73, "HSE06": -0.73}, {"note": "Its form is of a sort that usually isn't the lowest at this charge.", "r²SCAN": -0.57, "LAK": -0.56, "HSE06": -0.57}, {"note": "Its form leaves a lasting rearrangement of the film. Its form is of a sort that usually isn't the lowest at this charge.", "LAK": 0.89, "HSE06": 0.89}, {"member": "cell 5, site 126, O 126 (InGaZn)", "note": "Its form leaves a lasting rearrangement of the film. Its form is of a sort that usually isn't the lowest at this charge.", "r²SCAN": -0.63, "LAK": -0.66, "HSE06": -0.66}, {"member": "cell 5, site 157, O 137 (Ga2Zn)", "note": "Its form is of a sort that usually isn't the lowest at this charge.", "r²SCAN": 0.29, "LAK": 0.29, "HSE06": 0.28}, {"member": "cell 5, site 159, O 159 (GaZn3)", "note": "Its form is of a sort that usually isn't the lowest at this charge.", "r²SCAN": -0.4, "LAK": -0.41, "HSE06": -0.44}, {"note": "Its form is of a sort that usually isn't the lowest at this charge.", "r²SCAN": -0.66, "LAK": -0.68, "HSE06": -0.69}, {"member": "cell 6, site 137, O 101 (InGaZn2)", "note": "Its form is of a sort that usually isn't the lowest at this charge.", "r²SCAN": -0.04, "LAK": -0.04, "HSE06": -0.03}, {"member": "cell 6, site 78, O 78 (InZn3)", "note": "Its form is of a sort that usually isn't the lowest at this charge.", "r²SCAN": -0.26, "LAK": -0.28, "HSE06": -0.27}, {"member": "cell 6, site 87, O 79 (In3)", "note": "Its form is of a sort that usually isn't the lowest at this charge.", "r²SCAN": -0.81, "LAK": -0.82, "HSE06": -0.79}, {"member": "cell 7, site 105, O 82 (In2Zn2)", "note": "Its form leaves a lasting rearrangement of the film. Its form is of a sort that usually isn't the lowest at this charge.", "r²SCAN": -0.61, "LAK": -0.64, "HSE06": -0.65}, {"member": "cell 7, site 113, O 113 (InGaZn)", "note": "Its form is of a sort that usually isn't the lowest at this charge.", "r²SCAN": -0.82, "LAK": -0.82, "HSE06": -0.87}, {"member": "cell 7, site 159, O 152 (InZn2)", "note": "Its form is of a sort that usually isn't the lowest at this charge.", "r²SCAN": -0.1, "LAK": -0.12, "HSE06": -0.12}, {"member": "cell 7, site 71, O 103 (InZn2)", "note": "Its form is of a sort that usually isn't the lowest at this charge.", "r²SCAN": -0.75, "LAK": -0.79, "HSE06": -0.81}]}, {"quantity": "the O 1s shift of a hydroxyl's O at charge −1 (with two electrons trapped on metals), with the hole, in eV", "methods_and_checks": ["Plane-wave PAW DFT in VASP 6.6.1, with the potentials In_d, Ga_d_GW, Zn, O and H, at 450 eV, in a periodic amorphous cell of about 72 metal atoms, made self-consistent at the one k-point (¼, ¼, ¼). Each run begins with a rough one in PBEsol, which in a charged cell gives a BRMIX warning, as it starts from neutral atoms. Every run is a single point at a structure that r²SCAN relaxed in our DFT code, in a cell that a learned potential had quenched. A defect's structure is a minimum from a search about one site. It needn't be the lowest there, nor its charge the stable one. The cell has one defect for about 100 O, and a uniform background cancels any charge. Its O are matched to the perfect film's by the least movement, which also names any vacant site, and a distance from the defect is from the nearest of that site and its H. r²SCAN and LAK are meta-GGAs, and HSE06 is a screened hybrid. A shift is a core electron's binding energy, as XPS sees it, less its element's mean in the perfect cell. An initial-state shift has no hole, and is that of the depth of r²SCAN's 1s level, for the metals too. A shift with the hole comes from the cost in total energy of taking an electron from one atom's O 1s, In 3d, Ga 2p or Zn 2p shell and out of the cell, while the valence electrons relax, without spin, and the atoms and the other core electrons are held. That cost less the 1s level's depth is set against its mean over eight O, or two atoms of that metal, drawn at random from the perfect cell, and the difference is added to the initial-state shift. A defect's cell is aligned with the perfect one on the levels of the half of the atoms that lie furthest from the defect. The atoms described are any hydroxyl's O, the nearest metal to any H on metal and, where electrons are trapped, the nearby metal or pair of metals whose spheres gain most s electrons in r²SCAN. Beside an H, those must also match the metals that hold the electrons in our DFT code. If that leaves no O or no metal, the most changed one is added, which is that within 4 Å whose 1s level the defect moves most, up or down. In, Ga and Zn count as bonded to O within 2.65, 2.35 and 2.5 Å, and to H within 2.45, 2.2 and 2.25, and H to O within 1.3. An initial-state shift can have the wrong sign beside a defect: in our first 450 or so defects, r²SCAN's hole added 0.4 to 1.0 eV at a hydroxyl, and took 0.3 to 1.0 eV from a metal with trapped electrons, 0.2 ± 0.1 from a hydride's metal and 0.1 ± 0.2 from an O beside a vacancy. Beside a charged defect that was alone, with no free carriers, the shifts would be roughly 0.2 eV higher for each positive charge and lower for each negative one, which can be 100% of them, and that isn't added. The few drawn atoms leave the zero of the shifts with a hole unsure by about 0.04 eV, or 8% of a shift of 0.5 eV. In five defects' cells, a cutoff of 600 eV or four k-points moved r²SCAN's shifts by at most 0.01 eV, or 2% of their mean size. Between gases, such shifts were within about 5% of those of PySCF with all electrons, though each metal had only two or three gases. No larger cell was tried, and no second code has repeated a film. Against hydroxyls' measured O 1s shifts in eight crystalline hydroxides and oxyhydroxides, r²SCAN's were 14% (0.16 eV) off on average, mostly too small, which passes our bar of 25%. LAK's and HSE06's were 12% off. In amorphous InGaZnO₄, ZnGa₂O₄ and ZnAl₂O₄, seven separations of O 1s from a metal's line, less the same in that metal's own oxide, were 92% (0.23 eV) off in r²SCAN, which misses that bar, though the sources themselves scatter by 0.1 to 0.3 eV. The shifts of metal–metal bonds in GaSe and InSe had the right sign and were 33% too small, but are too few for a test. No shift at a vacancy or a hydride was checked."], "members": [{"member": "cell 1, site 73, O 73 (InZn2)", "note": "Its form is shallow in r²SCAN, and may ionise in a larger cell. Its form leaves a lasting rearrangement of the film. Its form is of a sort that in HSE06 is almost never as stable as charge +1, except in Ga-rich films with no In.", "r²SCAN": 1.0, "LAK": 1.04, "HSE06": 0.92}, {"member": "cell 1, site 77, O 139 (In2Zn)", "note": "Its form is shallow in r²SCAN, and may ionise in a larger cell. Its form is of a sort that in HSE06 is almost never as stable as charge +1, except in Ga-rich films with no In.", "r²SCAN": 0.95, "LAK": 1.04, "HSE06": 0.92}, {"member": "cell 1, site 81, O 148 (GaZn2)", "note": "Its form is of a sort that in HSE06 is almost never as stable as charge +1, except in Ga-rich films with no In.", "LAK": 1.42, "HSE06": 1.35}, {"note": "Its form is shallow in r²SCAN, and may ionise in a larger cell. Its form leaves a lasting rearrangement of the film. Its form is of a sort that in HSE06 is almost never as stable as charge +1, except in Ga-rich films with no In."}, {"member": "cell 2, site 106, O 159 (InZn)", "note": "Its form is shallow in r²SCAN, and may ionise in a larger cell. Its form leaves a lasting rearrangement of the film. Its form is of a sort that in HSE06 is almost never as stable as charge +1, except in Ga-rich films with no In.", "r²SCAN": 0.71, "LAK": 0.83, "HSE06": 0.67}, {"member": "cell 2, site 87, O 122 (InZn2)", "note": "Its form leaves a lasting rearrangement of the film. Its form is of a sort that in HSE06 is almost never as stable as charge +1, except in Ga-rich films with no In.", "r²SCAN": 1.58, "LAK": 1.68, "HSE06": 1.61}, {"member": "cell 2, site 93, O 123 (In2Ga)", "note": "Its form is of a sort that in HSE06 is almost never as stable as charge +1, except in Ga-rich films with no In.", "HSE06": 1.18}, {"member": "cell 2, site 97, O 123 (In2Ga)", "note": "Its form is shallow in r²SCAN, and may ionise in a larger cell. Its form is of a sort that in HSE06 is almost never as stable as charge +1, except in Ga-rich films with no In.", "r²SCAN": 1.73, "LAK": 1.86, "HSE06": 1.71}, {"member": "cell 3, site 115, O 120 (In2)", "note": "Its form is shallow in r²SCAN, and may ionise in a larger cell. Its form leaves a lasting rearrangement of the film. Its form lies over another that a wider search found at its site. Its form is of a sort that in HSE06 is almost never as stable as charge +1, except in Ga-rich films with no In.", "r²SCAN": 1.23, "LAK": 1.39, "HSE06": 1.25}, {"member": "cell 3, site 115, from a search of the whole cell, O 120 (In2)", "note": "Its form is shallow in r²SCAN, and may ionise in a larger cell. Its form is of a sort that in HSE06 is almost never as stable as charge +1, except in Ga-rich films with no In.", "r²SCAN": 0.12, "LAK": 0.21, "HSE06": 0.09}, {"member": "cell 3, site 116, O 133 (InZn)", "note": "Its form leaves a lasting rearrangement of the film. Its form is of a sort that in HSE06 is almost never as stable as charge +1, except in Ga-rich films with no In.", "r²SCAN": 0.34, "HSE06": 0.32}, {"member": "cell 3, site 140, O 92 (GaZn2)", "note": "Its form leaves a lasting rearrangement of the film. Its form is of a sort that in HSE06 is almost never as stable as charge +1, except in Ga-rich films with no In.", "r²SCAN": 0.7, "LAK": 0.77, "HSE06": 0.7}, {"member": "cell 3, site 75, O 154 (InZn2)", "note": "Its form is shallow in r²SCAN, and may ionise in a larger cell. Its form is of a sort that in HSE06 is almost never as stable as charge +1, except in Ga-rich films with no In.", "r²SCAN": 0.5, "LAK": 0.58}, {"note": "Its form is shallow in r²SCAN, and may ionise in a larger cell. Its form leaves a lasting rearrangement of the film. Its form is of a sort that in HSE06 is almost never as stable as charge +1, except in Ga-rich films with no In.", "r²SCAN": 0.0, "LAK": 0.09}, {"member": "cell 4, site 146, O 121 (Ga2Zn)", "note": "Its form is shallow in r²SCAN, and may ionise in a larger cell. Its form leaves a lasting rearrangement of the film. Its form is of a sort that in HSE06 is almost never as stable as charge +1, except in Ga-rich films with no In.", "r²SCAN": 1.37, "LAK": 1.48, "HSE06": 1.37}, {"member": "cell 4, site 157, O 119 (InGaZn)", "note": "Its form is shallow in r²SCAN, and may ionise in a larger cell. Its form leaves a lasting rearrangement of the film. Its form is of a sort that in HSE06 is almost never as stable as charge +1, except in Ga-rich films with no In. Its form relaxes to another structure in HSE06.", "r²SCAN": 0.79}, {"member": "cell 4, site 93, O 70 (In2Zn)", "note": "Its form leaves a lasting rearrangement of the film. Its form is of a sort that in HSE06 is almost never as stable as charge +1, except in Ga-rich films with no In.", "r²SCAN": 0.54, "LAK": 0.65, "HSE06": 0.53}, {"note": "Its form leaves a lasting rearrangement of the film. Its form is of a sort that in HSE06 is almost never as stable as charge +1, except in Ga-rich films with no In."}, {"member": "cell 5, site 126, O 73 (Zn3)", "note": "Its form is shallow in r²SCAN, and may ionise in a larger cell. Its form is of a sort that in HSE06 is almost never as stable as charge +1, except in Ga-rich films with no In.", "r²SCAN": 1.57, "LAK": 1.63, "HSE06": 1.54}, {"member": "cell 5, site 157, O 142 (Zn2)", "note": "Its form is shallow in r²SCAN, and may ionise in a larger cell. Its form leaves a lasting rearrangement of the film. Its form lies over another that a wider search found at its site. Its form is of a sort that in HSE06 is almost never as stable as charge +1, except in Ga-rich films with no In.", "LAK": 0.96, "HSE06": 0.79}, {"member": "cell 5, site 157, from a search of the whole cell, O 98 (In2Ga)", "note": "Its form is shallow in r²SCAN, and may ionise in a larger cell. Its form leaves a lasting rearrangement of the film. Its form is of a sort that in HSE06 is almost never as stable as charge +1, except in Ga-rich films with no In.", "r²SCAN": 1.22, "LAK": 1.31, "HSE06": 1.24}, {"member": "cell 5, site 159, O 158 (InZn2)", "note": "Its form is shallow in r²SCAN, and may ionise in a larger cell. Its form leaves a lasting rearrangement of the film. Its form lies over another that a wider search found at its site. Its form is of a sort that in HSE06 is almost never as stable as charge +1, except in Ga-rich films with no In.", "r²SCAN": 0.6, "LAK": 0.71, "HSE06": 0.58}, {"note": "Its form leaves a lasting rearrangement of the film. Its form lies over another that a wider search found at its site. Its form is of a sort that in HSE06 is almost never as stable as charge +1, except in Ga-rich films with no In. Its form relaxes to another structure in HSE06.", "r²SCAN": 1.22, "LAK": 1.31, "HSE06": 1.23}, {"note": "Its form leaves a lasting rearrangement of the film. Its form is of a sort that in HSE06 is almost never as stable as charge +1, except in Ga-rich films with no In.", "r²SCAN": 0.59, "LAK": 0.7, "HSE06": 0.58}, {"member": "cell 6, site 78, O 143 (In2Zn)", "note": "Its form is of a sort that in HSE06 is almost never as stable as charge +1, except in Ga-rich films with no In.", "r²SCAN": 0.39, "LAK": 0.48}, {"member": "cell 6, site 87, O 146 (In2Zn)", "note": "Its form is shallow in r²SCAN, and may ionise in a larger cell. Its form lies over another that a wider search found at its site. Its form is of a sort that in HSE06 is almost never as stable as charge +1, except in Ga-rich films with no In.", "LAK": 0.96, "HSE06": 0.82}, {"member": "cell 7, site 105, O 82 (InZn2)", "note": "Its form is shallow in r²SCAN, and may ionise in a larger cell. Its form leaves a lasting rearrangement of the film. Its form lies over another that a wider search found at its site. Its form is of a sort that in HSE06 is almost never as stable as charge +1, except in Ga-rich films with no In.", "r²SCAN": 1.31, "LAK": 1.45, "HSE06": 1.3}, {"member": "cell 7, site 113, O 110 (In2Zn)", "note": "Its form is shallow in r²SCAN, and may ionise in a larger cell. Its form is of a sort that in HSE06 is almost never as stable as charge +1, except in Ga-rich films with no In.", "r²SCAN": 0.95, "LAK": 1.05, "HSE06": 0.92}, {"member": "cell 7, site 159, O 138 (InZn2)", "note": "Its form leaves a lasting rearrangement of the film. Its form is of a sort that in HSE06 is almost never as stable as charge +1, except in Ga-rich films with no In.", "LAK": 1.22, "HSE06": 1.06}, {"member": "cell 7, site 71, O 77 (In2)", "note": "Its form is shallow in r²SCAN, and may ionise in a larger cell. Its form is of a sort that in HSE06 is almost never as stable as charge +1, except in Ga-rich films with no In.", "r²SCAN": 1.38, "LAK": 1.52, "HSE06": 1.38}]}, {"quantity": "the Zn 2p shift of the nearest metal to an H on metal at charge −1, with the hole, in eV", "methods_and_checks": ["Plane-wave PAW DFT in VASP 6.6.1, with the potentials In_d, Ga_d_GW, Zn, O and H, at 450 eV, in a periodic amorphous cell of about 72 metal atoms, made self-consistent at the one k-point (¼, ¼, ¼). Each run begins with a rough one in PBEsol, which in a charged cell gives a BRMIX warning, as it starts from neutral atoms. Every run is a single point at a structure that r²SCAN relaxed in our DFT code, in a cell that a learned potential had quenched. A defect's structure is a minimum from a search about one site. It needn't be the lowest there, nor its charge the stable one. The cell has one defect for about 100 O, and a uniform background cancels any charge. Its O are matched to the perfect film's by the least movement, which also names any vacant site, and a distance from the defect is from the nearest of that site and its H. r²SCAN and LAK are meta-GGAs, and HSE06 is a screened hybrid. A shift is a core electron's binding energy, as XPS sees it, less its element's mean in the perfect cell. An initial-state shift has no hole, and is that of the depth of r²SCAN's 1s level, for the metals too. A shift with the hole comes from the cost in total energy of taking an electron from one atom's O 1s, In 3d, Ga 2p or Zn 2p shell and out of the cell, while the valence electrons relax, without spin, and the atoms and the other core electrons are held. That cost less the 1s level's depth is set against its mean over eight O, or two atoms of that metal, drawn at random from the perfect cell, and the difference is added to the initial-state shift. A defect's cell is aligned with the perfect one on the levels of the half of the atoms that lie furthest from the defect. The atoms described are any hydroxyl's O, the nearest metal to any H on metal and, where electrons are trapped, the nearby metal or pair of metals whose spheres gain most s electrons in r²SCAN. Beside an H, those must also match the metals that hold the electrons in our DFT code. If that leaves no O or no metal, the most changed one is added, which is that within 4 Å whose 1s level the defect moves most, up or down. In, Ga and Zn count as bonded to O within 2.65, 2.35 and 2.5 Å, and to H within 2.45, 2.2 and 2.25, and H to O within 1.3. An initial-state shift can have the wrong sign beside a defect: in our first 450 or so defects, r²SCAN's hole added 0.4 to 1.0 eV at a hydroxyl, and took 0.3 to 1.0 eV from a metal with trapped electrons, 0.2 ± 0.1 from a hydride's metal and 0.1 ± 0.2 from an O beside a vacancy. Beside a charged defect that was alone, with no free carriers, the shifts would be roughly 0.2 eV higher for each positive charge and lower for each negative one, which can be 100% of them, and that isn't added. The few drawn atoms leave the zero of the shifts with a hole unsure by about 0.04 eV, or 8% of a shift of 0.5 eV. In five defects' cells, a cutoff of 600 eV or four k-points moved r²SCAN's shifts by at most 0.01 eV, or 2% of their mean size. Between gases, such shifts were within about 5% of those of PySCF with all electrons, though each metal had only two or three gases. No larger cell was tried, and no second code has repeated a film. Against hydroxyls' measured O 1s shifts in eight crystalline hydroxides and oxyhydroxides, r²SCAN's were 14% (0.16 eV) off on average, mostly too small, which passes our bar of 25%. LAK's and HSE06's were 12% off. In amorphous InGaZnO₄, ZnGa₂O₄ and ZnAl₂O₄, seven separations of O 1s from a metal's line, less the same in that metal's own oxide, were 92% (0.23 eV) off in r²SCAN, which misses that bar, though the sources themselves scatter by 0.1 to 0.3 eV. The shifts of metal–metal bonds in GaSe and InSe had the right sign and were 33% too small, but are too few for a test. No shift at a vacancy or a hydride was checked."], "members": [{"member": "cell 1, site 73, Zn 45 (3 O and 1 H)", "note": "Its form is of a sort that usually isn't the lowest at this charge.", "r²SCAN": -0.72, "LAK": -0.81}, {"member": "cell 1, site 81, Zn 60 (4 O and 1 H)", "note": "Its form is of a sort that usually isn't the lowest at this charge.", "r²SCAN": -0.69, "LAK": -0.75}, {"member": "cell 1, site 93, Zn 67 (3 O and 1 H)", "note": "Its form leaves a lasting rearrangement of the film. Its form is of a sort that usually isn't the lowest at this charge.", "r²SCAN": -0.31}, {"member": "cell 2, site 106, Zn 57 (3 O and 1 H)", "note": "Its form is of a sort that usually isn't the lowest at this charge.", "r²SCAN": -0.33, "LAK": -0.44, "HSE06": -0.36}, {"member": "cell 2, site 87, Zn 42 (4 O and 1 H)", "note": "Its form leaves a lasting rearrangement of the film. Its form is of a sort that usually isn't the lowest at this charge.", "r²SCAN": -0.07, "LAK": -0.12, "HSE06": -0.08}, {"member": "cell 2, site 93, Zn 59 (3 O and 1 H)", "note": "Its form leaves a lasting rearrangement of the film. Its form is of a sort that usually isn't the lowest at this charge.", "LAK": 0.34, "HSE06": 0.34}, {"member": "cell 3, site 116, Zn 59 (3 O and 1 H)", "note": "Its form is of a sort that usually isn't the lowest at this charge.", "r²SCAN": 0.07, "LAK": 0.02, "HSE06": 0.05}, {"member": "cell 3, site 140, Zn 47 (3 O and 1 H)", "note": "Its form leaves a lasting rearrangement of the film. Its form is of a sort that usually isn't the lowest at this charge.", "LAK": 0.13}, {"member": "cell 4, site 146, Zn 45 (3 O and 1 H)", "note": "Its form is of a sort that usually isn't the lowest at this charge.", "r²SCAN": 0.16, "LAK": 0.12}, {"member": "cell 5, site 159, Zn 49 (3 O and 1 H)", "note": "Its form is of a sort that usually isn't the lowest at this charge.", "r²SCAN": 0.04, "LAK": 0.01, "HSE06": 0.0}, {"note": "Its form is of a sort that usually isn't the lowest at this charge.", "LAK": 0.16, "HSE06": 0.16}, {"member": "cell 6, site 137, Zn 64 (3 O and 1 H)", "note": "Its form is of a sort that usually isn't the lowest at this charge.", "r²SCAN": -0.02, "LAK": -0.04, "HSE06": -0.06}, {"member": "cell 6, site 78, Zn 49 (4 O and 1 H)", "note": "Its form is of a sort that usually isn't the lowest at this charge.", "r²SCAN": 0.17, "LAK": 0.17, "HSE06": 0.12}, {"member": "cell 6, site 87, Zn 55 (3 O and 1 H)", "note": "Its form is of a sort that usually isn't the lowest at this charge.", "r²SCAN": 0.27, "LAK": 0.24, "HSE06": 0.28}, {"member": "cell 7, site 113, Zn 66 (3 O and 1 H)", "note": "Its form is of a sort that usually isn't the lowest at this charge.", "r²SCAN": -0.13, "LAK": -0.22, "HSE06": -0.14}, {"member": "cell 7, site 159, Zn 69 (4 O and 1 H)", "note": "Its form is of a sort that usually isn't the lowest at this charge.", "r²SCAN": -0.26, "LAK": -0.3, "HSE06": -0.28}]}, {"quantity": "the Ga 2p shift of the nearest metal to an H on metal at charge −1, with the hole, in eV", "methods_and_checks": ["Plane-wave PAW DFT in VASP 6.6.1, with the potentials In_d, Ga_d_GW, Zn, O and H, at 450 eV, in a periodic amorphous cell of about 72 metal atoms, made self-consistent at the one k-point (¼, ¼, ¼). Each run begins with a rough one in PBEsol, which in a charged cell gives a BRMIX warning, as it starts from neutral atoms. Every run is a single point at a structure that r²SCAN relaxed in our DFT code, in a cell that a learned potential had quenched. A defect's structure is a minimum from a search about one site. It needn't be the lowest there, nor its charge the stable one. The cell has one defect for about 100 O, and a uniform background cancels any charge. Its O are matched to the perfect film's by the least movement, which also names any vacant site, and a distance from the defect is from the nearest of that site and its H. r²SCAN and LAK are meta-GGAs, and HSE06 is a screened hybrid. A shift is a core electron's binding energy, as XPS sees it, less its element's mean in the perfect cell. An initial-state shift has no hole, and is that of the depth of r²SCAN's 1s level, for the metals too. A shift with the hole comes from the cost in total energy of taking an electron from one atom's O 1s, In 3d, Ga 2p or Zn 2p shell and out of the cell, while the valence electrons relax, without spin, and the atoms and the other core electrons are held. That cost less the 1s level's depth is set against its mean over eight O, or two atoms of that metal, drawn at random from the perfect cell, and the difference is added to the initial-state shift. A defect's cell is aligned with the perfect one on the levels of the half of the atoms that lie furthest from the defect. The atoms described are any hydroxyl's O, the nearest metal to any H on metal and, where electrons are trapped, the nearby metal or pair of metals whose spheres gain most s electrons in r²SCAN. Beside an H, those must also match the metals that hold the electrons in our DFT code. If that leaves no O or no metal, the most changed one is added, which is that within 4 Å whose 1s level the defect moves most, up or down. In, Ga and Zn count as bonded to O within 2.65, 2.35 and 2.5 Å, and to H within 2.45, 2.2 and 2.25, and H to O within 1.3. An initial-state shift can have the wrong sign beside a defect: in our first 450 or so defects, r²SCAN's hole added 0.4 to 1.0 eV at a hydroxyl, and took 0.3 to 1.0 eV from a metal with trapped electrons, 0.2 ± 0.1 from a hydride's metal and 0.1 ± 0.2 from an O beside a vacancy. Beside a charged defect that was alone, with no free carriers, the shifts would be roughly 0.2 eV higher for each positive charge and lower for each negative one, which can be 100% of them, and that isn't added. The few drawn atoms leave the zero of the shifts with a hole unsure by about 0.04 eV, or 8% of a shift of 0.5 eV. In five defects' cells, a cutoff of 600 eV or four k-points moved r²SCAN's shifts by at most 0.01 eV, or 2% of their mean size. Between gases, such shifts were within about 5% of those of PySCF with all electrons, though each metal had only two or three gases. No larger cell was tried, and no second code has repeated a film. Against hydroxyls' measured O 1s shifts in eight crystalline hydroxides and oxyhydroxides, r²SCAN's were 14% (0.16 eV) off on average, mostly too small, which passes our bar of 25%. LAK's and HSE06's were 12% off. In amorphous InGaZnO₄, ZnGa₂O₄ and ZnAl₂O₄, seven separations of O 1s from a metal's line, less the same in that metal's own oxide, were 92% (0.23 eV) off in r²SCAN, which misses that bar, though the sources themselves scatter by 0.1 to 0.3 eV. The shifts of metal–metal bonds in GaSe and InSe had the right sign and were 33% too small, but are too few for a test. No shift at a vacancy or a hydride was checked."], "members": [{"member": "cell 1, site 77, Ga 30 (4 O and 1 H)", "note": "Its form is of a sort that usually isn't the lowest at this charge.", "r²SCAN": -0.36, "LAK": -0.34, "HSE06": -0.4}, {"member": "cell 3, site 75, Ga 34 (3 O and 1 H)", "note": "Its form is of a sort that usually isn't the lowest at this charge.", "r²SCAN": -0.05, "LAK": -0.05, "HSE06": -0.05}, {"member": "cell 4, site 157, Ga 32 (4 O and 1 H)", "note": "Its form is of a sort that usually isn't the lowest at this charge.", "r²SCAN": -0.08, "LAK": -0.06, "HSE06": -0.08}, {"note": "Its form leaves a lasting rearrangement of the film. Its form is of a sort that usually isn't the lowest at this charge.", "r²SCAN": 0.1, "LAK": 0.13, "HSE06": 0.08}, {"member": "cell 5, site 126, Ga 38 (4 O and 1 H)", "note": "Its form leaves a lasting rearrangement of the film. Its form is of a sort that usually isn't the lowest at this charge.", "r²SCAN": 0.0, "LAK": 0.02, "HSE06": 0.0}], "agreement": {"margin": 0.05, "all methods": {"on_each_member's_sign": {"agree": 3, "disagree": 0, "too_close_to_tell": 2}, "on_each_pair's_order": {"agree": 8, "disagree": 0, "too_close_to_tell": 2}}, "LAK against r²SCAN": {"on_each_member's_sign": {"agree": 3, "disagree": 0, "too_close_to_tell": 2}, "on_each_pair's_order": {"agree": 8, "disagree": 0, "too_close_to_tell": 2}, "mean_difference": 0.018, "mean_absolute_difference_as_percent_of_the_mean_size": 15.3, "mean_absolute_difference_in_changes_between_members_as_percent_of_their_mean_size": 6.0}, "HSE06 against r²SCAN": {"on_each_member's_sign": {"agree": 3, "disagree": 0, "too_close_to_tell": 2}, "on_each_pair's_order": {"agree": 8, "disagree": 0, "too_close_to_tell": 2}, "mean_difference": -0.012, "mean_absolute_difference_as_percent_of_the_mean_size": 10.2, "mean_absolute_difference_in_changes_between_members_as_percent_of_their_mean_size": 10.0}}}, {"quantity": "the In 3d shift of the most changed metal within 4 Å at charge +1, with the hole, in eV", "methods_and_checks": ["Plane-wave PAW DFT in VASP 6.6.1, with the potentials In_d, Ga_d_GW, Zn, O and H, at 450 eV, in a periodic amorphous cell of about 72 metal atoms, made self-consistent at the one k-point (¼, ¼, ¼). Each run begins with a rough one in PBEsol, which in a charged cell gives a BRMIX warning, as it starts from neutral atoms. Every run is a single point at a structure that r²SCAN relaxed in our DFT code, in a cell that a learned potential had quenched. A defect's structure is a minimum from a search about one site. It needn't be the lowest there, nor its charge the stable one. The cell has one defect for about 100 O, and a uniform background cancels any charge. Its O are matched to the perfect film's by the least movement, which also names any vacant site, and a distance from the defect is from the nearest of that site and its H. r²SCAN and LAK are meta-GGAs, and HSE06 is a screened hybrid. A shift is a core electron's binding energy, as XPS sees it, less its element's mean in the perfect cell. An initial-state shift has no hole, and is that of the depth of r²SCAN's 1s level, for the metals too. A shift with the hole comes from the cost in total energy of taking an electron from one atom's O 1s, In 3d, Ga 2p or Zn 2p shell and out of the cell, while the valence electrons relax, without spin, and the atoms and the other core electrons are held. That cost less the 1s level's depth is set against its mean over eight O, or two atoms of that metal, drawn at random from the perfect cell, and the difference is added to the initial-state shift. A defect's cell is aligned with the perfect one on the levels of the half of the atoms that lie furthest from the defect. The atoms described are any hydroxyl's O, the nearest metal to any H on metal and, where electrons are trapped, the nearby metal or pair of metals whose spheres gain most s electrons in r²SCAN. Beside an H, those must also match the metals that hold the electrons in our DFT code. If that leaves no O or no metal, the most changed one is added, which is that within 4 Å whose 1s level the defect moves most, up or down. In, Ga and Zn count as bonded to O within 2.65, 2.35 and 2.5 Å, and to H within 2.45, 2.2 and 2.25, and H to O within 1.3. An initial-state shift can have the wrong sign beside a defect: in our first 450 or so defects, r²SCAN's hole added 0.4 to 1.0 eV at a hydroxyl, and took 0.3 to 1.0 eV from a metal with trapped electrons, 0.2 ± 0.1 from a hydride's metal and 0.1 ± 0.2 from an O beside a vacancy. Beside a charged defect that was alone, with no free carriers, the shifts would be roughly 0.2 eV higher for each positive charge and lower for each negative one, which can be 100% of them, and that isn't added. The few drawn atoms leave the zero of the shifts with a hole unsure by about 0.04 eV, or 8% of a shift of 0.5 eV. In five defects' cells, a cutoff of 600 eV or four k-points moved r²SCAN's shifts by at most 0.01 eV, or 2% of their mean size. Between gases, such shifts were within about 5% of those of PySCF with all electrons, though each metal had only two or three gases. No larger cell was tried, and no second code has repeated a film. Against hydroxyls' measured O 1s shifts in eight crystalline hydroxides and oxyhydroxides, r²SCAN's were 14% (0.16 eV) off on average, mostly too small, which passes our bar of 25%. LAK's and HSE06's were 12% off. In amorphous InGaZnO₄, ZnGa₂O₄ and ZnAl₂O₄, seven separations of O 1s from a metal's line, less the same in that metal's own oxide, were 92% (0.23 eV) off in r²SCAN, which misses that bar, though the sources themselves scatter by 0.1 to 0.3 eV. The shifts of metal–metal bonds in GaSe and InSe had the right sign and were 33% too small, but are too few for a test. No shift at a vacancy or a hydride was checked."], "members": [{"member": "cell 1, site 77, In 15 (5 O)", "LAK": 0.4, "HSE06": 0.42}, {"member": "cell 2, site 106, In 25 (5 O)", "note": "Its form leaves a lasting rearrangement of the film. Its form lies over another that a wider search found at its site.", "r²SCAN": 0.25, "LAK": 0.25, "HSE06": 0.25}, {"member": "cell 3, site 115, In 2 (6 O)", "r²SCAN": 0.24, "LAK": 0.25, "HSE06": 0.25}, {"member": "cell 3, site 116, In 1 (6 O)", "r²SCAN": -0.09, "LAK": -0.1, "HSE06": -0.1}, {"member": "cell 4, site 157, In 26 (6 O)", "r²SCAN": 0.22, "LAK": 0.25}, {"member": "cell 4, site 93, In 19 (5 O)", "note": "Its form lies over another that a wider search found at its site.", "LAK": 0.45}, {"member": "cell 4, site 93, from a later search, In 19 (5 O)", "r²SCAN": 0.14, "LAK": 0.13, "HSE06": 0.13}, {"member": "cell 5, site 159, from a later search, In 8 (5 O)", "note": "Its form leaves a lasting rearrangement of the film. Its form lies over another that a wider search found at its site.", "r²SCAN": 0.65, "LAK": 0.67, "HSE06": 0.69}, {"member": "cell 6, site 87, In 3 (5 O)", "note": "Its form leaves a lasting rearrangement of the film.", "r²SCAN": 0.42, "LAK": 0.4, "HSE06": 0.46}, {"member": "cell 7, site 113, In 2 (6 O)", "r²SCAN": 0.46, "LAK": 0.48, "HSE06": 0.46}, {"member": "cell 7, site 159, In 12 (4 O)", "r²SCAN": 0.63, "LAK": 0.6, "HSE06": 0.66}, {"member": "cell 7, site 71, In 7 (6 O)", "note": "Its form leaves a lasting rearrangement of the film.", "r²SCAN": -0.09, "LAK": -0.1, "HSE06": -0.12}]}, {"quantity": "the Zn 2p shift of a metal with a share of the trapped electrons at charge −1 (with two electrons trapped on metals), with the hole, in eV", "methods_and_checks": ["Plane-wave PAW DFT in VASP 6.6.1, with the potentials In_d, Ga_d_GW, Zn, O and H, at 450 eV, in a periodic amorphous cell of about 72 metal atoms, made self-consistent at the one k-point (¼, ¼, ¼). Each run begins with a rough one in PBEsol, which in a charged cell gives a BRMIX warning, as it starts from neutral atoms. Every run is a single point at a structure that r²SCAN relaxed in our DFT code, in a cell that a learned potential had quenched. A defect's structure is a minimum from a search about one site. It needn't be the lowest there, nor its charge the stable one. The cell has one defect for about 100 O, and a uniform background cancels any charge. Its O are matched to the perfect film's by the least movement, which also names any vacant site, and a distance from the defect is from the nearest of that site and its H. r²SCAN and LAK are meta-GGAs, and HSE06 is a screened hybrid. A shift is a core electron's binding energy, as XPS sees it, less its element's mean in the perfect cell. An initial-state shift has no hole, and is that of the depth of r²SCAN's 1s level, for the metals too. A shift with the hole comes from the cost in total energy of taking an electron from one atom's O 1s, In 3d, Ga 2p or Zn 2p shell and out of the cell, while the valence electrons relax, without spin, and the atoms and the other core electrons are held. That cost less the 1s level's depth is set against its mean over eight O, or two atoms of that metal, drawn at random from the perfect cell, and the difference is added to the initial-state shift. A defect's cell is aligned with the perfect one on the levels of the half of the atoms that lie furthest from the defect. The atoms described are any hydroxyl's O, the nearest metal to any H on metal and, where electrons are trapped, the nearby metal or pair of metals whose spheres gain most s electrons in r²SCAN. Beside an H, those must also match the metals that hold the electrons in our DFT code. If that leaves no O or no metal, the most changed one is added, which is that within 4 Å whose 1s level the defect moves most, up or down. In, Ga and Zn count as bonded to O within 2.65, 2.35 and 2.5 Å, and to H within 2.45, 2.2 and 2.25, and H to O within 1.3. An initial-state shift can have the wrong sign beside a defect: in our first 450 or so defects, r²SCAN's hole added 0.4 to 1.0 eV at a hydroxyl, and took 0.3 to 1.0 eV from a metal with trapped electrons, 0.2 ± 0.1 from a hydride's metal and 0.1 ± 0.2 from an O beside a vacancy. Beside a charged defect that was alone, with no free carriers, the shifts would be roughly 0.2 eV higher for each positive charge and lower for each negative one, which can be 100% of them, and that isn't added. The few drawn atoms leave the zero of the shifts with a hole unsure by about 0.04 eV, or 8% of a shift of 0.5 eV. In five defects' cells, a cutoff of 600 eV or four k-points moved r²SCAN's shifts by at most 0.01 eV, or 2% of their mean size. Between gases, such shifts were within about 5% of those of PySCF with all electrons, though each metal had only two or three gases. No larger cell was tried, and no second code has repeated a film. Against hydroxyls' measured O 1s shifts in eight crystalline hydroxides and oxyhydroxides, r²SCAN's were 14% (0.16 eV) off on average, mostly too small, which passes our bar of 25%. LAK's and HSE06's were 12% off. In amorphous InGaZnO₄, ZnGa₂O₄ and ZnAl₂O₄, seven separations of O 1s from a metal's line, less the same in that metal's own oxide, were 92% (0.23 eV) off in r²SCAN, which misses that bar, though the sources themselves scatter by 0.1 to 0.3 eV. The shifts of metal–metal bonds in GaSe and InSe had the right sign and were 33% too small, but are too few for a test. No shift at a vacancy or a hydride was checked."], "members": [{"member": "cell 1, site 77, Zn 44 (3 O)", "note": "Its form is shallow in r²SCAN, and may ionise in a larger cell. Its form is of a sort that in HSE06 is almost never as stable as charge +1, except in Ga-rich films with no In.", "r²SCAN": -0.57, "LAK": -0.69, "HSE06": -0.69}, {"member": "cell 1, site 93, Zn 50 (3 O)", "note": "Its form is shallow in r²SCAN, and may ionise in a larger cell. Its form leaves a lasting rearrangement of the film. Its form is of a sort that in HSE06 is almost never as stable as charge +1, except in Ga-rich films with no In."}, {"member": "cell 2, site 87, Zn 57 (3 O)", "note": "Its form leaves a lasting rearrangement of the film. Its form is of a sort that in HSE06 is almost never as stable as charge +1, except in Ga-rich films with no In.", "r²SCAN": -0.08, "HSE06": -0.12}, {"member": "cell 3, site 115, from a search of the whole cell, Zn 57 (3 O)", "note": "Its form is shallow in r²SCAN, and may ionise in a larger cell. Its form is of a sort that in HSE06 is almost never as stable as charge +1, except in Ga-rich films with no In.", "r²SCAN": -0.52, "LAK": -0.64, "HSE06": -0.73}, {"member": "cell 3, site 115, from a search of the whole cell, Zn 59 (4 O)", "note": "Its form is shallow in r²SCAN, and may ionise in a larger cell. Its form is of a sort that in HSE06 is almost never as stable as charge +1, except in Ga-rich films with no In.", "r²SCAN": -0.64}, {"member": "cell 3, site 140, Zn 46 (3 O)", "note": "Its form leaves a lasting rearrangement of the film. Its form is of a sort that in HSE06 is almost never as stable as charge +1, except in Ga-rich films with no In.", "r²SCAN": 0.12, "LAK": 0.04, "HSE06": 0.07}, {"member": "cell 3, site 140, Zn 47 (3 O)", "note": "Its form leaves a lasting rearrangement of the film. Its form is of a sort that in HSE06 is almost never as stable as charge +1, except in Ga-rich films with no In.", "r²SCAN": 0.25, "LAK": 0.2, "HSE06": 0.26}, {"member": "cell 3, site 75, Zn 53 (3 O)", "note": "Its form is shallow in r²SCAN, and may ionise in a larger cell. Its form is of a sort that in HSE06 is almost never as stable as charge +1, except in Ga-rich films with no In.", "r²SCAN": 0.24, "HSE06": 0.17}, {"note": "Its form is shallow in r²SCAN, and may ionise in a larger cell. Its form leaves a lasting rearrangement of the film. Its form is of a sort that in HSE06 is almost never as stable as charge +1, except in Ga-rich films with no In."}, {"member": "cell 4, site 93, Zn 48 (3 O)", "note": "Its form leaves a lasting rearrangement of the film. Its form is of a sort that in HSE06 is almost never as stable as charge +1, except in Ga-rich films with no In.", "r²SCAN": 0.27, "LAK": 0.24, "HSE06": 0.22}, {"member": "cell 4, site 93, Zn 63 (3 O)", "note": "Its form leaves a lasting rearrangement of the film. Its form is of a sort that in HSE06 is almost never as stable as charge +1, except in Ga-rich films with no In.", "r²SCAN": 0.27, "LAK": 0.23, "HSE06": 0.23}, {"member": "cell 5, site 159, Zn 63 (3 O)", "note": "Its form is shallow in r²SCAN, and may ionise in a larger cell. Its form leaves a lasting rearrangement of the film. Its form lies over another that a wider search found at its site. Its form is of a sort that in HSE06 is almost never as stable as charge +1, except in Ga-rich films with no In.", "r²SCAN": -0.05, "LAK": -0.12}, {"member": "cell 7, site 105, Zn 59 (3 O)", "note": "Its form is shallow in r²SCAN, and may ionise in a larger cell. Its form leaves a lasting rearrangement of the film. Its form lies over another that a wider search found at its site. Its form is of a sort that in HSE06 is almost never as stable as charge +1, except in Ga-rich films with no In.", "r²SCAN": 0.03, "LAK": -0.04, "HSE06": 0.0}]}, {"quantity": "the Zn 2p shift of the most changed metal within 4 Å at charge +1, with the hole, in eV", "methods_and_checks": ["Plane-wave PAW DFT in VASP 6.6.1, with the potentials In_d, Ga_d_GW, Zn, O and H, at 450 eV, in a periodic amorphous cell of about 72 metal atoms, made self-consistent at the one k-point (¼, ¼, ¼). Each run begins with a rough one in PBEsol, which in a charged cell gives a BRMIX warning, as it starts from neutral atoms. Every run is a single point at a structure that r²SCAN relaxed in our DFT code, in a cell that a learned potential had quenched. A defect's structure is a minimum from a search about one site. It needn't be the lowest there, nor its charge the stable one. The cell has one defect for about 100 O, and a uniform background cancels any charge. Its O are matched to the perfect film's by the least movement, which also names any vacant site, and a distance from the defect is from the nearest of that site and its H. r²SCAN and LAK are meta-GGAs, and HSE06 is a screened hybrid. A shift is a core electron's binding energy, as XPS sees it, less its element's mean in the perfect cell. An initial-state shift has no hole, and is that of the depth of r²SCAN's 1s level, for the metals too. A shift with the hole comes from the cost in total energy of taking an electron from one atom's O 1s, In 3d, Ga 2p or Zn 2p shell and out of the cell, while the valence electrons relax, without spin, and the atoms and the other core electrons are held. That cost less the 1s level's depth is set against its mean over eight O, or two atoms of that metal, drawn at random from the perfect cell, and the difference is added to the initial-state shift. A defect's cell is aligned with the perfect one on the levels of the half of the atoms that lie furthest from the defect. The atoms described are any hydroxyl's O, the nearest metal to any H on metal and, where electrons are trapped, the nearby metal or pair of metals whose spheres gain most s electrons in r²SCAN. Beside an H, those must also match the metals that hold the electrons in our DFT code. If that leaves no O or no metal, the most changed one is added, which is that within 4 Å whose 1s level the defect moves most, up or down. In, Ga and Zn count as bonded to O within 2.65, 2.35 and 2.5 Å, and to H within 2.45, 2.2 and 2.25, and H to O within 1.3. An initial-state shift can have the wrong sign beside a defect: in our first 450 or so defects, r²SCAN's hole added 0.4 to 1.0 eV at a hydroxyl, and took 0.3 to 1.0 eV from a metal with trapped electrons, 0.2 ± 0.1 from a hydride's metal and 0.1 ± 0.2 from an O beside a vacancy. Beside a charged defect that was alone, with no free carriers, the shifts would be roughly 0.2 eV higher for each positive charge and lower for each negative one, which can be 100% of them, and that isn't added. The few drawn atoms leave the zero of the shifts with a hole unsure by about 0.04 eV, or 8% of a shift of 0.5 eV. In five defects' cells, a cutoff of 600 eV or four k-points moved r²SCAN's shifts by at most 0.01 eV, or 2% of their mean size. Between gases, such shifts were within about 5% of those of PySCF with all electrons, though each metal had only two or three gases. No larger cell was tried, and no second code has repeated a film. Against hydroxyls' measured O 1s shifts in eight crystalline hydroxides and oxyhydroxides, r²SCAN's were 14% (0.16 eV) off on average, mostly too small, which passes our bar of 25%. LAK's and HSE06's were 12% off. In amorphous InGaZnO₄, ZnGa₂O₄ and ZnAl₂O₄, seven separations of O 1s from a metal's line, less the same in that metal's own oxide, were 92% (0.23 eV) off in r²SCAN, which misses that bar, though the sources themselves scatter by 0.1 to 0.3 eV. The shifts of metal–metal bonds in GaSe and InSe had the right sign and were 33% too small, but are too few for a test. No shift at a vacancy or a hydride was checked."], "members": [{"member": "cell 1, site 93, Zn 60 (4 O)", "r²SCAN": 0.16}, {"member": "cell 2, site 87, Zn 67 (4 O)", "note": "Its form lies over another that a wider search found at its site.", "r²SCAN": 0.05, "LAK": 0.01, "HSE06": 0.05}, {"member": "cell 2, site 93, Zn 53 (4 O)", "r²SCAN": -0.06, "LAK": -0.09, "HSE06": -0.05}, {"member": "cell 3, site 140, Zn 42 (4 O)", "note": "Its form relaxes to another structure in HSE06.", "r²SCAN": -0.07, "LAK": -0.09, "HSE06": -0.08}, {"member": "cell 3, site 75, Zn 62 (4 O)", "r²SCAN": 0.21, "LAK": 0.21, "HSE06": 0.22}, {"note": "Its form leaves a lasting rearrangement of the film.", "r²SCAN": -0.41, "LAK": -0.46, "HSE06": -0.44}, {"member": "cell 4, site 146, Zn 44 (4 O)", "r²SCAN": 0.22, "LAK": 0.22, "HSE06": 0.24}, {"r²SCAN": 0.63, "LAK": 0.66, "HSE06": 0.64}, {"member": "cell 5, site 126, Zn 52 (4 O)", "note": "Its form leaves a lasting rearrangement of the film.", "r²SCAN": -0.08, "LAK": -0.12, "HSE06": -0.09}, {"member": "cell 5, site 159, Zn 65 (4 O)", "note": "Its form lies over another that a wider search found at its site.", "LAK": -0.13, "HSE06": -0.13}, {"r²SCAN": 0.51, "LAK": 0.53, "HSE06": 0.54}, {"member": "cell 6, site 137, Zn 51 (4 O)", "r²SCAN": 0.46, "LAK": 0.5, "HSE06": 0.5}, {"member": "cell 6, site 78, Zn 59 (4 O)", "r²SCAN": -0.7, "HSE06": -0.72}, {"member": "cell 7, site 105, Zn 50 (4 O)", "note": "Its form leaves a lasting rearrangement of the film.", "r²SCAN": -0.12, "LAK": -0.14, "HSE06": -0.12}]}, {"quantity": "the In 3d shift of the nearest metal to an H on metal at charge −1, with the hole, in eV", "methods_and_checks": ["Plane-wave PAW DFT in VASP 6.6.1, with the potentials In_d, Ga_d_GW, Zn, O and H, at 450 eV, in a periodic amorphous cell of about 72 metal atoms, made self-consistent at the one k-point (¼, ¼, ¼). Each run begins with a rough one in PBEsol, which in a charged cell gives a BRMIX warning, as it starts from neutral atoms. Every run is a single point at a structure that r²SCAN relaxed in our DFT code, in a cell that a learned potential had quenched. A defect's structure is a minimum from a search about one site. It needn't be the lowest there, nor its charge the stable one. The cell has one defect for about 100 O, and a uniform background cancels any charge. Its O are matched to the perfect film's by the least movement, which also names any vacant site, and a distance from the defect is from the nearest of that site and its H. r²SCAN and LAK are meta-GGAs, and HSE06 is a screened hybrid. A shift is a core electron's binding energy, as XPS sees it, less its element's mean in the perfect cell. An initial-state shift has no hole, and is that of the depth of r²SCAN's 1s level, for the metals too. A shift with the hole comes from the cost in total energy of taking an electron from one atom's O 1s, In 3d, Ga 2p or Zn 2p shell and out of the cell, while the valence electrons relax, without spin, and the atoms and the other core electrons are held. That cost less the 1s level's depth is set against its mean over eight O, or two atoms of that metal, drawn at random from the perfect cell, and the difference is added to the initial-state shift. A defect's cell is aligned with the perfect one on the levels of the half of the atoms that lie furthest from the defect. The atoms described are any hydroxyl's O, the nearest metal to any H on metal and, where electrons are trapped, the nearby metal or pair of metals whose spheres gain most s electrons in r²SCAN. Beside an H, those must also match the metals that hold the electrons in our DFT code. If that leaves no O or no metal, the most changed one is added, which is that within 4 Å whose 1s level the defect moves most, up or down. In, Ga and Zn count as bonded to O within 2.65, 2.35 and 2.5 Å, and to H within 2.45, 2.2 and 2.25, and H to O within 1.3. An initial-state shift can have the wrong sign beside a defect: in our first 450 or so defects, r²SCAN's hole added 0.4 to 1.0 eV at a hydroxyl, and took 0.3 to 1.0 eV from a metal with trapped electrons, 0.2 ± 0.1 from a hydride's metal and 0.1 ± 0.2 from an O beside a vacancy. Beside a charged defect that was alone, with no free carriers, the shifts would be roughly 0.2 eV higher for each positive charge and lower for each negative one, which can be 100% of them, and that isn't added. The few drawn atoms leave the zero of the shifts with a hole unsure by about 0.04 eV, or 8% of a shift of 0.5 eV. In five defects' cells, a cutoff of 600 eV or four k-points moved r²SCAN's shifts by at most 0.01 eV, or 2% of their mean size. Between gases, such shifts were within about 5% of those of PySCF with all electrons, though each metal had only two or three gases. No larger cell was tried, and no second code has repeated a film. Against hydroxyls' measured O 1s shifts in eight crystalline hydroxides and oxyhydroxides, r²SCAN's were 14% (0.16 eV) off on average, mostly too small, which passes our bar of 25%. LAK's and HSE06's were 12% off. In amorphous InGaZnO₄, ZnGa₂O₄ and ZnAl₂O₄, seven separations of O 1s from a metal's line, less the same in that metal's own oxide, were 92% (0.23 eV) off in r²SCAN, which misses that bar, though the sources themselves scatter by 0.1 to 0.3 eV. The shifts of metal–metal bonds in GaSe and InSe had the right sign and were 33% too small, but are too few for a test. No shift at a vacancy or a hydride was checked."], "members": [{"member": "cell 2, site 97, In 8 (5 O and 1 H)", "note": "Its form is of a sort that usually isn't the lowest at this charge.", "r²SCAN": -0.16, "LAK": -0.16, "HSE06": -0.2}, {"member": "cell 3, site 115, In 2 (6 O and 1 H)", "note": "Its form is of a sort that usually isn't the lowest at this charge. Its form relaxes to another structure in HSE06.", "r²SCAN": 0.17, "HSE06": 0.16}, {"note": "Its form leaves a lasting rearrangement of the film. Its form is of a sort that usually isn't the lowest at this charge.", "r²SCAN": -0.07, "LAK": -0.07}, {"member": "cell 4, site 93, In 23 (4 O and 1 H)", "note": "Its form is of a sort that usually isn't the lowest at this charge.", "HSE06": -0.48}, {"member": "cell 5, site 157, In 10 (5 O and 1 H)", "note": "Its form is of a sort that usually isn't the lowest at this charge.", "r²SCAN": -0.08, "LAK": -0.06, "HSE06": -0.14}, {"member": "cell 7, site 105, In 27 (4 O and 1 H)", "note": "Its form leaves a lasting rearrangement of the film. Its form is of a sort that usually isn't the lowest at this charge.", "r²SCAN": 0.09, "LAK": 0.06, "HSE06": 0.09}, {"member": "cell 7, site 71, In 26 (4 O and 1 H)", "note": "Its form is of a sort that usually isn't the lowest at this charge.", "r²SCAN": 0.01, "LAK": -0.01, "HSE06": -0.01}]}]}